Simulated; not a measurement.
{"material": "Re in Mo at 600 K", "family": "solutes at the grain boundaries of liners, plugs and other chip metals", "design": {"metal": "Mo", "solute": "Re", "kelvin": 600}, "subject": "A solute's segregation to high-angle grain boundaries of a metal", "method": "The DFT code: r²SCAN with PAW at 420 eV and Gaussian smearing of 0.2 eV, extrapolated to none, with spin where the host is Co, and a starting spin on solutes that may keep one. One solute lies in a crystal of 96 to 128 atoms, or at one of three high-angle boundaries in a periodic bicrystal of 80 to 112. The learned potential PET-OMat (or PET-MAD, for Ti, and for O and F in Co, Mo and W) picks up to four sites at each, and DFT relaxes them. The boundaries' widths, the harmonic vibrations and the thermal expansion come from such a potential. White and Coghlan's isotherm combines the sites. Each energy is corrected, from DFT's stress, for the strain that the cell would release if the grain could swell or the boundary widen. The boundary's stiffness is the potential's.", "check_against_measurements": {"summary": "No usable free energy of one solute was found measured in any of these metals, so the checks are on others. On fourteen pairs in Cu, Ni, Al, Pt and Nb, the change between two solutes was 0.28 eV off, against 0.46 for predicting no change, and on ten in Fe it was 0.55 against 0.35, mostly since P and S were 1.1 and 0.7 eV too strong, with nearly every large change in the right direction. The measured values were about 0.6 of ours, so the error grows with the strength. Four pairs in hcp metals were checked, which is too few for a verdict. Ca and Y in Mg (−0.37 and −0.25 eV) were near the −0.32 and −0.27 that we derived from single boundaries' profiles (Mouhib 2024, whose own value from the peak is about −0.16, and Robson 2016). Co and Cr in Zr were too strong by 1.2 and 0.5 eV, against tracer diffusion's −0.07 and 0 (Corvalán Moya 2007), and the cause is unchecked. In an as-grown Ru film, which needn't be at equilibrium, one impurity that segregates in our calculation wasn't enriched at the boundaries (Wang and co-workers). Nothing checks the deepest site or the added volume, and the clean boundaries' energies, which the reports print, failed a check against hot metals, by threefold in W and Mo.", "properties": {"free energy of segregation to the boundaries": {"bar": "unchecked", "least_change_taken_as_resolved": "0.7 eV"}}, "failed": {"a clean boundary's energy": "an error in a change of 0.60 in the logarithm, against a bar of 0.30 and 0.50 for predicting no change"}}, "limits": "Three ordered boundaries stand for a polycrystal's. The sites fill independently, so solutes neither attract nor repel one another, beyond their own images 5 to 10 Å away. Whether the solute would dissolve or precipitate isn't tested. A site is set aside if the boundary rebuilds around it and stays so without the solute. In the small cell one grain can slide about 1 Å towards a solute. Such sites are kept, and their number is rough. A solute with no preference comes out near −0.05 eV, since the sites that are counted can make several monolayers. The boundaries in Ti, hcp Co and Au include twins or other boundaries of low energy, since some that are more general rebuild in the potential. r²SCAN in the DFT code gives hcp Co a fault of −75 mJ/m², against a measured 27 (Korner 1983), and magnetises Pd, which is held nonmagnetic here. The causes are unchecked. A solute with spin starts from one state in each cell, and no lower one is sought. In test cells of non-magnetic metals, of which only Cu's had a grain boundary, other starts lowered none by more than 0.13 eV, except Co in Au (0.7 eV). At the twist boundaries of Ti and hcp Co, the k-mesh lacks some of the cell's symmetry along its long axis, which the DFT code may warn of. The effect wasn't measured.", "values": [{"property": "volume that one dissolved atom adds", "value": -0.929, "unit": "Å³"}, {"property": "free energy of segregation to the boundaries", "value": -0.34, "unit": "eV"}, {"property": "segregation energy at the deepest site that was calculated", "value": -0.517, "unit": "eV"}], "free_energy_of_segregation_eV_by_kelvin": {"400": -0.375, "500": -0.357, "600": -0.34, "700": -0.326, "800": -0.314, "900": -0.304}, "report": "Mo is bcc here, with a = 3.151 Å and a bulk modulus of 271 GPa.\nIn the grain, Re (in place of one Mo, 14 neighbours at 2.72–3.14 Å and the next at 4.45) changes the volume by -0.93 Å³, or -6% of one Mo atom's. The learned potential PET-OMat relaxed that cell, and r²SCAN relaxed it further.\nThe energy to move one Re from the grain to each site, without vibrations, so that a negative one attracts it. The learned potential PET-OMat picked and first relaxed these sites, and r²SCAN in the DFT code relaxed them further wherever its forces asked for that. A site's number names a place in that clean boundary, and is the same for every solute in this metal. Its count can take in other sites that are nearly alike.\n  Σ3(111) tilt, clean 2.05 J/m² at 0 K:\n    -0.45 eV, counted as 11.6 sites/nm² (in place of one Mo, 0.1 Å from site 1, with like sites only 2.45 Å apart, 11 neighbours at 2.46–3.03 Å and the next at 3.98)\n    -0.10 eV, counted as 11.6 sites/nm² (in place of one Mo, 0.0 Å from site 4, 14 neighbours at 2.72–3.15 Å and the next at 4.45)\n    -0.07 eV, counted as 11.6 sites/nm² (in place of one Mo, 0.0 Å from site 5, with like sites only 2.73 Å apart, 14 neighbours at 2.71–3.15 Å and the next at 4.33)\n  Σ5(310) tilt, clean 1.83 J/m² at 0 K:\n    -0.17 eV, counted as 12.7 sites/nm² (in place of one Mo, 0.1 Å from site 2, with like sites only 2.54 Å apart, 13 neighbours at 2.54–3.38 Å and the next at 4.03)\n    -0.14 eV, counted as 12.7 sites/nm² (in place of one Mo, 0.0 Å from site 3, 13 neighbours at 2.63–3.16 Å and the next at 4.02)\n    -0.05 eV, counted as 12.7 sites/nm² (in place of one Mo, 0.0 Å from site 4, 14 neighbours at 2.64–3.31 Å and the next at 4.32)\n  Σ5(210) tilt, clean 2.24 J/m² at 0 K:\n    -0.52 eV, counted as 4.5 sites/nm² (in place of one Mo, 0.1 Å from site 1, 12 neighbours at 2.52–3.14 Å and the next at 4.16)\n    -0.32 eV, counted as 4.5 sites/nm² (in place of one Mo, 0.1 Å from site 4, 12 neighbours at 2.52–3.18 Å and the next at 3.67)\n    -0.28 eV, counted as 4.5 sites/nm² (in place of one Mo, 0.1 Å from site 3, 12 neighbours at 2.51–3.21 Å and the next at 3.67)\nTo the three boundaries together, at 600 K and a quarter of a monolayer, the free energy of segregation is -0.34 eV. It would be -0.38 without the vibrations and thermal expansion, which are the learned potential's, on the structures that it relaxed.\nThe isotherm gives every solute a lone atom's energy, even on neighbouring sites. If only every second one could fill where like sites are marked as close, and no site but those listed, the free energy would be -0.28 eV.", "cells": [{"cell": "clean grain", "k_mesh": [6, 6, 6], "energy_eV": -635852.1504372944, "stress_GPa": [[0.0661, 0.0, -0.0], [0.0, 0.0661, 0.0], [-0.0, 0.0, 0.0661]], "total_site_moment_bohr_magnetons": 0.0, "start_made_by": "the ideal lattice", "start_angstrom": {"symbols": ["Mo", "Mo", "Mo", "Mo", "Mo", "Mo", "Mo", "Mo", "Mo", "Mo", "Mo", "Mo", "Mo", "Mo", "Mo", "Mo", "Mo", "Mo", "Mo", "Mo", "Mo", "Mo", "Mo", "Mo", "Mo", "Mo", "Mo", "Mo", "Mo", "Mo", "Mo", "Mo", "Mo", "Mo", "Mo", "Mo", "Mo", "Mo", "Mo", "Mo", "Mo", "Mo", "Mo", "Mo", "Mo", "Mo", "Mo", "Mo", "Mo", "Mo", "Mo", "Mo", "Mo", "Mo", "Mo", "Mo", "Mo", "Mo", "Mo", "Mo", "Mo", "Mo", "Mo", "Mo", "Mo", "Mo", "Mo", "Mo", "Mo", "Mo", "Mo", "Mo", "Mo", "Mo", "Mo", "Mo", "Mo", "Mo", "Mo", "Mo", "Mo", "Mo", "Mo", "Mo", "Mo", "Mo", "Mo", "Mo", "Mo", "Mo", "Mo", "Mo", "Mo", "Mo", "Mo", "Mo", "Mo", "Mo", "Mo", "Mo", "Mo", "Mo", "Mo", "Mo", "Mo", "Mo", "Mo", "Mo", "Mo", "Mo", "Mo", "Mo", "Mo", "Mo", "Mo", "Mo", "Mo", "Mo", "Mo", "Mo", "Mo", "Mo", "Mo", "Mo", "Mo", "Mo", "Mo", "Mo"], "cell": [[12.6044, 0.0, 0.0], [0.0, 12.6044, 0.0], [0.0, 0.0, 12.6044]], "positions": [[0.0, 0.0, 0.0], [1.57555, 1.57555, 1.57555], [0.0, 0.0, 3.1511], [1.57555, 1.57555, 4.72665], [0.0, 0.0, 6.3022], [1.57555, 1.57555, 7.87775], [0.0, 0.0, 9.4533], [1.57555, 1.57555, 11.02885], [0.0, 3.1511, 0.0], [1.57555, 4.72665, 1.57555], [0.0, 3.1511, 3.1511], [1.57555, 4.72665, 4.72665], [0.0, 3.1511, 6.3022], [1.57555, 4.72665, 7.87775], [0.0, 3.1511, 9.4533], [1.57555, 4.72665, 11.02885], [0.0, 6.3022, 0.0], [1.57555, 7.87775, 1.57555], [0.0, 6.3022, 3.1511], [1.57555, 7.87775, 4.72665], [0.0, 6.3022, 6.3022], [1.57555, 7.87775, 7.87775], [0.0, 6.3022, 9.4533], [1.57555, 7.87775, 11.02885], [0.0, 9.4533, 0.0], [1.57555, 11.02885, 1.57555], [0.0, 9.4533, 3.1511], [1.57555, 11.02885, 4.72665], [0.0, 9.4533, 6.3022], [1.57555, 11.02885, 7.87775], [0.0, 9.4533, 9.4533], [1.57555, 11.02885, 11.02885], [3.1511, 0.0, 0.0], [4.72665, 1.57555, 1.57555], [3.1511, 0.0, 3.1511], [4.72665, 1.57555, 4.72665], [3.1511, 0.0, 6.3022], [4.72665, 1.57555, 7.87775], [3.1511, 0.0, 9.4533], [4.72665, 1.57555, 11.02885], [3.1511, 3.1511, 0.0], [4.72665, 4.72665, 1.57555], [3.1511, 3.1511, 3.1511], [4.72665, 4.72665, 4.72665], [3.1511, 3.1511, 6.3022], [4.72665, 4.72665, 7.87775], [3.1511, 3.1511, 9.4533], [4.72665, 4.72665, 11.02885], [3.1511, 6.3022, 0.0], [4.72665, 7.87775, 1.57555], [3.1511, 6.3022, 3.1511], [4.72665, 7.87775, 4.72665], [3.1511, 6.3022, 6.3022], [4.72665, 7.87775, 7.87775], [3.1511, 6.3022, 9.4533], [4.72665, 7.87775, 11.02885], [3.1511, 9.4533, 0.0], [4.72665, 11.02885, 1.57555], [3.1511, 9.4533, 3.1511], [4.72665, 11.02885, 4.72665], [3.1511, 9.4533, 6.3022], [4.72665, 11.02885, 7.87775], [3.1511, 9.4533, 9.4533], [4.72665, 11.02885, 11.02885], [6.3022, 0.0, 0.0], [7.87775, 1.57555, 1.57555], [6.3022, 0.0, 3.1511], [7.87775, 1.57555, 4.72665], [6.3022, 0.0, 6.3022], [7.87775, 1.57555, 7.87775], [6.3022, 0.0, 9.4533], [7.87775, 1.57555, 11.02885], [6.3022, 3.1511, 0.0], [7.87775, 4.72665, 1.57555], [6.3022, 3.1511, 3.1511], [7.87775, 4.72665, 4.72665], [6.3022, 3.1511, 6.3022], [7.87775, 4.72665, 7.87775], [6.3022, 3.1511, 9.4533], [7.87775, 4.72665, 11.02885], [6.3022, 6.3022, 0.0], [7.87775, 7.87775, 1.57555], [6.3022, 6.3022, 3.1511], [7.87775, 7.87775, 4.72665], [6.3022, 6.3022, 6.3022], [7.87775, 7.87775, 7.87775], [6.3022, 6.3022, 9.4533], [7.87775, 7.87775, 11.02885], [6.3022, 9.4533, 0.0], [7.87775, 11.02885, 1.57555], [6.3022, 9.4533, 3.1511], [7.87775, 11.02885, 4.72665], [6.3022, 9.4533, 6.3022], [7.87775, 11.02885, 7.87775], [6.3022, 9.4533, 9.4533], [7.87775, 11.02885, 11.02885], [9.4533, 0.0, 0.0], [11.02885, 1.57555, 1.57555], [9.4533, 0.0, 3.1511], [11.02885, 1.57555, 4.72665], [9.4533, 0.0, 6.3022], [11.02885, 1.57555, 7.87775], [9.4533, 0.0, 9.4533], [11.02885, 1.57555, 11.02885], [9.4533, 3.1511, 0.0], [11.02885, 4.72665, 1.57555], [9.4533, 3.1511, 3.1511], [11.02885, 4.72665, 4.72665], [9.4533, 3.1511, 6.3022], [11.02885, 4.72665, 7.87775], [9.4533, 3.1511, 9.4533], [11.02885, 4.72665, 11.02885], [9.4533, 6.3022, 0.0], [11.02885, 7.87775, 1.57555], [9.4533, 6.3022, 3.1511], [11.02885, 7.87775, 4.72665], [9.4533, 6.3022, 6.3022], [11.02885, 7.87775, 7.87775], [9.4533, 6.3022, 9.4533], [11.02885, 7.87775, 11.02885], [9.4533, 9.4533, 0.0], [11.02885, 11.02885, 1.57555], [9.4533, 9.4533, 3.1511], [11.02885, 11.02885, 4.72665], [9.4533, 9.4533, 6.3022], [11.02885, 11.02885, 7.87775], [9.4533, 9.4533, 9.4533], [11.02885, 11.02885, 11.02885]]}, "relaxed_by_dft_angstrom": {"symbols": ["Mo", "Mo", "Mo", "Mo", "Mo", "Mo", "Mo", "Mo", "Mo", "Mo", "Mo", "Mo", "Mo", "Mo", "Mo", "Mo", "Mo", "Mo", "Mo", "Mo", "Mo", "Mo", "Mo", "Mo", "Mo", "Mo", "Mo", "Mo", "Mo", "Mo", "Mo", "Mo", "Mo", "Mo", "Mo", "Mo", "Mo", "Mo", "Mo", "Mo", "Mo", "Mo", "Mo", "Mo", "Mo", "Mo", "Mo", "Mo", "Mo", "Mo", "Mo", "Mo", "Mo", "Mo", "Mo", "Mo", "Mo", "Mo", "Mo", "Mo", "Mo", "Mo", "Mo", "Mo", "Mo", "Mo", "Mo", "Mo", "Mo", "Mo", "Mo", "Mo", "Mo", "Mo", "Mo", "Mo", "Mo", "Mo", "Mo", "Mo", "Mo", "Mo", "Mo", "Mo", "Mo", "Mo", "Mo", "Mo", "Mo", "Mo", "Mo", "Mo", "Mo", "Mo", "Mo", "Mo", "Mo", "Mo", "Mo", "Mo", "Mo", "Mo", "Mo", "Mo", "Mo", "Mo", "Mo", "Mo", "Mo", "Mo", "Mo", "Mo", "Mo", "Mo", "Mo", "Mo", "Mo", "Mo", "Mo", "Mo", "Mo", "Mo", "Mo", "Mo", "Mo", "Mo", "Mo", "Mo"], "cell": [[12.6044, 0.0, 0.0], [0.0, 12.6044, 0.0], [0.0, 0.0, 12.6044]], "positions": [[0.0, 0.0, 0.0], [1.57555, 1.57555, 1.57555], [0.0, 0.0, 3.1511], [1.57555, 1.57555, 4.72665], [0.0, 0.0, 6.3022], [1.57555, 1.57555, 7.87775], [0.0, 0.0, 9.4533], [1.57555, 1.57555, 11.02885], [0.0, 3.1511, 0.0], [1.57555, 4.72665, 1.57555], [0.0, 3.1511, 3.1511], [1.57555, 4.72665, 4.72665], [0.0, 3.1511, 6.3022], [1.57555, 4.72665, 7.87775], [0.0, 3.1511, 9.4533], [1.57555, 4.72665, 11.02885], [0.0, 6.3022, 0.0], [1.57555, 7.87775, 1.57555], [0.0, 6.3022, 3.1511], [1.57555, 7.87775, 4.72665], [0.0, 6.3022, 6.3022], [1.57555, 7.87775, 7.87775], [0.0, 6.3022, 9.4533], [1.57555, 7.87775, 11.02885], [0.0, 9.4533, 0.0], [1.57555, 11.02885, 1.57555], [0.0, 9.4533, 3.1511], [1.57555, 11.02885, 4.72665], [0.0, 9.4533, 6.3022], [1.57555, 11.02885, 7.87775], [0.0, 9.4533, 9.4533], [1.57555, 11.02885, 11.02885], [3.1511, 0.0, 0.0], [4.72665, 1.57555, 1.57555], [3.1511, 0.0, 3.1511], [4.72665, 1.57555, 4.72665], [3.1511, 0.0, 6.3022], [4.72665, 1.57555, 7.87775], [3.1511, 0.0, 9.4533], [4.72665, 1.57555, 11.02885], [3.1511, 3.1511, 0.0], [4.72665, 4.72665, 1.57555], [3.1511, 3.1511, 3.1511], [4.72665, 4.72665, 4.72665], [3.1511, 3.1511, 6.3022], [4.72665, 4.72665, 7.87775], [3.1511, 3.1511, 9.4533], [4.72665, 4.72665, 11.02885], [3.1511, 6.3022, 0.0], [4.72665, 7.87775, 1.57555], [3.1511, 6.3022, 3.1511], [4.72665, 7.87775, 4.72665], [3.1511, 6.3022, 6.3022], [4.72665, 7.87775, 7.87775], [3.1511, 6.3022, 9.4533], [4.72665, 7.87775, 11.02885], [3.1511, 9.4533, 0.0], [4.72665, 11.02885, 1.57555], [3.1511, 9.4533, 3.1511], [4.72665, 11.02885, 4.72665], [3.1511, 9.4533, 6.3022], [4.72665, 11.02885, 7.87775], [3.1511, 9.4533, 9.4533], [4.72665, 11.02885, 11.02885], [6.3022, 0.0, 0.0], [7.87775, 1.57555, 1.57555], [6.3022, 0.0, 3.1511], [7.87775, 1.57555, 4.72665], [6.3022, 0.0, 6.3022], [7.87775, 1.57555, 7.87775], [6.3022, 0.0, 9.4533], [7.87775, 1.57555, 11.02885], [6.3022, 3.1511, 0.0], [7.87775, 4.72665, 1.57555], [6.3022, 3.1511, 3.1511], [7.87775, 4.72665, 4.72665], [6.3022, 3.1511, 6.3022], [7.87775, 4.72665, 7.87775], [6.3022, 3.1511, 9.4533], [7.87775, 4.72665, 11.02885], [6.3022, 6.3022, 0.0], [7.87775, 7.87775, 1.57555], [6.3022, 6.3022, 3.1511], [7.87775, 7.87775, 4.72665], [6.3022, 6.3022, 6.3022], [7.87775, 7.87775, 7.87775], [6.3022, 6.3022, 9.4533], [7.87775, 7.87775, 11.02885], [6.3022, 9.4533, 0.0], [7.87775, 11.02885, 1.57555], [6.3022, 9.4533, 3.1511], [7.87775, 11.02885, 4.72665], [6.3022, 9.4533, 6.3022], [7.87775, 11.02885, 7.87775], [6.3022, 9.4533, 9.4533], [7.87775, 11.02885, 11.02885], [9.4533, 0.0, 0.0], [11.02885, 1.57555, 1.57555], [9.4533, 0.0, 3.1511], [11.02885, 1.57555, 4.72665], [9.4533, 0.0, 6.3022], [11.02885, 1.57555, 7.87775], [9.4533, 0.0, 9.4533], [11.02885, 1.57555, 11.02885], [9.4533, 3.1511, 0.0], [11.02885, 4.72665, 1.57555], [9.4533, 3.1511, 3.1511], [11.02885, 4.72665, 4.72665], [9.4533, 3.1511, 6.3022], [11.02885, 4.72665, 7.87775], [9.4533, 3.1511, 9.4533], [11.02885, 4.72665, 11.02885], [9.4533, 6.3022, 0.0], [11.02885, 7.87775, 1.57555], [9.4533, 6.3022, 3.1511], [11.02885, 7.87775, 4.72665], [9.4533, 6.3022, 6.3022], [11.02885, 7.87775, 7.87775], [9.4533, 6.3022, 9.4533], [11.02885, 7.87775, 11.02885], [9.4533, 9.4533, 0.0], [11.02885, 11.02885, 1.57555], [9.4533, 9.4533, 3.1511], [11.02885, 11.02885, 4.72665], [9.4533, 9.4533, 6.3022], [11.02885, 11.02885, 7.87775], [9.4533, 9.4533, 9.4533], [11.02885, 11.02885, 11.02885]]}}, {"cell": "grain with one Re", "site": "in place of one Mo, 14 neighbours at 2.72–3.14 Å and the next at 4.45", "energy_from_the_grain_eV": 0.0, "k_mesh": [6, 6, 6], "energy_eV": -641765.330175028, "stress_GPa": [[0.1917, -0.0, -0.0], [-0.0, 0.1917, -0.0], [-0.0, -0.0, 0.1917]], "total_site_moment_bohr_magnetons": 0.0, "start_made_by": "relaxation in the learned potential PET-OMat", "start_angstrom": {"symbols": ["Re", "Mo", "Mo", "Mo", "Mo", "Mo", "Mo", "Mo", "Mo", "Mo", "Mo", "Mo", "Mo", "Mo", "Mo", "Mo", "Mo", "Mo", "Mo", "Mo", "Mo", "Mo", "Mo", "Mo", "Mo", "Mo", "Mo", "Mo", "Mo", "Mo", "Mo", "Mo", "Mo", "Mo", "Mo", "Mo", "Mo", "Mo", "Mo", "Mo", "Mo", "Mo", "Mo", "Mo", "Mo", "Mo", "Mo", "Mo", "Mo", "Mo", "Mo", "Mo", "Mo", "Mo", "Mo", "Mo", "Mo", "Mo", "Mo", "Mo", "Mo", "Mo", "Mo", "Mo", "Mo", "Mo", "Mo", "Mo", "Mo", "Mo", "Mo", "Mo", "Mo", "Mo", "Mo", "Mo", "Mo", "Mo", "Mo", "Mo", "Mo", "Mo", "Mo", "Mo", "Mo", "Mo", "Mo", "Mo", "Mo", "Mo", "Mo", "Mo", "Mo", "Mo", "Mo", "Mo", "Mo", "Mo", "Mo", "Mo", "Mo", "Mo", "Mo", "Mo", "Mo", "Mo", "Mo", "Mo", "Mo", "Mo", "Mo", "Mo", "Mo", "Mo", "Mo", "Mo", "Mo", "Mo", "Mo", "Mo", "Mo", "Mo", "Mo", "Mo", "Mo", "Mo", "Mo", "Mo"], "cell": [[12.6044, 0.0, 0.0], [0.0, 12.6044, 0.0], [0.0, 0.0, 12.6044]], "positions": [[0.000457, 0.001355, 0.004553], [1.575497, 1.576395, 1.579592], [0.000457, 0.001355, 3.148061], [1.575673, 1.576571, 4.729482], [0.000457, 0.001355, 6.306753], [1.575673, 1.576571, 7.884024], [0.000457, 0.001355, 9.465445], [1.575497, 1.576395, 11.033913], [0.000457, 3.144863, 0.004553], [1.575673, 4.726285, 1.579768], [0.000457, 3.151312, 3.154509], [1.575924, 4.728015, 4.731212], [0.000457, 3.151834, 6.306753], [1.575924, 4.728015, 7.882294], [0.000457, 3.151312, 9.458996], [1.575673, 4.726285, 11.033737], [0.000457, 6.303555, 0.004553], [1.575673, 7.880826, 1.579768], [0.000457, 6.303555, 3.155032], [1.575924, 7.879096, 4.731212], [0.000457, 6.303555, 6.306753], [1.575924, 7.879096, 7.882294], [0.000457, 6.303555, 9.458474], [1.575673, 7.880826, 11.033737], [0.000457, 9.462248, 0.004553], [1.575497, 11.030716, 1.579592], [0.000457, 9.455799, 3.154509], [1.575673, 11.03054, 4.729482], [0.000457, 9.455277, 6.306753], [1.575673, 11.03054, 7.884024], [0.000457, 9.455799, 9.458996], [1.575497, 11.030716, 11.033913], [3.143965, 0.001355, 0.004553], [4.725386, 1.576571, 1.579768], [3.150414, 0.001355, 3.154509], [4.727116, 1.576822, 4.731212], [3.150936, 0.001355, 6.306753], [4.727116, 1.576822, 7.882294], [3.150414, 0.001355, 9.458996], [4.725386, 1.576571, 11.033737], [3.150414, 3.151312, 0.004553], [4.727116, 4.728015, 1.580019], [3.153589, 3.154487, 3.157685], [4.726951, 4.727849, 4.731047], [3.151516, 3.152414, 6.306753], [4.726951, 4.727849, 7.882459], [3.153589, 3.154487, 9.455821], [4.727116, 4.728015, 11.033486], [3.150936, 6.303555, 0.004553], [4.727116, 7.879096, 1.580019], [3.151516, 6.303555, 3.155612], [4.726951, 7.879262, 4.731047], [3.151642, 6.303555, 6.306753], [4.726951, 7.879262, 7.882459], [3.151516, 6.303555, 9.457894], [4.727116, 7.879096, 11.033486], [3.150414, 9.455799, 0.004553], [4.725386, 11.03054, 1.579768], [3.153589, 9.452624, 3.157685], [4.727116, 11.030289, 4.731212], [3.151516, 9.454697, 6.306753], [4.727116, 11.030289, 7.882294], [3.153589, 9.452624, 9.455821], [4.725386, 11.03054, 11.033737], [6.302657, 0.001355, 0.004553], [7.879928, 1.576571, 1.579768], [6.302657, 0.001355, 3.155032], [7.878198, 1.576822, 4.731212], [6.302657, 0.001355, 6.306753], [7.878198, 1.576822, 7.882294], [6.302657, 0.001355, 9.458474], [7.879928, 1.576571, 11.033737], [6.302657, 3.151834, 0.004553], [7.878198, 4.728015, 1.580019], [6.302657, 3.152414, 3.155612], [7.878364, 4.727849, 4.731047], [6.302657, 3.15254, 6.306753], [7.878364, 4.727849, 7.882459], [6.302657, 3.152414, 9.457894], [7.878198, 4.728015, 11.033486], [6.302657, 6.303555, 0.004553], [7.878198, 7.879096, 1.580019], [6.302657, 6.303555, 3.155737], [7.878364, 7.879262, 4.731047], [6.302657, 6.303555, 6.306753], [7.878364, 7.879262, 7.882459], [6.302657, 6.303555, 9.457768], [7.878198, 7.879096, 11.033486], [6.302657, 9.455277, 0.004553], [7.879928, 11.03054, 1.579768], [6.302657, 9.454697, 3.155612], [7.878198, 11.030289, 4.731212], [6.302657, 9.454571, 6.306753], [7.878198, 11.030289, 7.882294], [6.302657, 9.454697, 9.457894], [7.879928, 11.03054, 11.033737], [9.461349, 0.001355, 0.004553], [11.029818, 1.576395, 1.579592], [9.454901, 0.001355, 3.154509], [11.029642, 1.576571, 4.729482], [9.454378, 0.001355, 6.306753], [11.029642, 1.576571, 7.884024], [9.454901, 0.001355, 9.458996], [11.029818, 1.576395, 11.033913], [9.454901, 3.151312, 0.004553], [11.029642, 4.726285, 1.579768], [9.451725, 3.154487, 3.157685], [11.029391, 4.728015, 4.731212], [9.453799, 3.152414, 6.306753], [11.029391, 4.728015, 7.882294], [9.451725, 3.154487, 9.455821], [11.029642, 4.726285, 11.033737], [9.454378, 6.303555, 0.004553], [11.029642, 7.880826, 1.579768], [9.453799, 6.303555, 3.155612], [11.029391, 7.879096, 4.731212], [9.453673, 6.303555, 6.306753], [11.029391, 7.879096, 7.882294], [9.453799, 6.303555, 9.457894], [11.029642, 7.880826, 11.033737], [9.454901, 9.455799, 0.004553], [11.029818, 11.030716, 1.579592], [9.451725, 9.452624, 3.157685], [11.029642, 11.03054, 4.729482], [9.453799, 9.454697, 6.306753], [11.029642, 11.03054, 7.884024], [9.451725, 9.452624, 9.455821], [11.029818, 11.030716, 11.033913]]}, "relaxed_by_dft_angstrom": {"symbols": ["Re", "Mo", "Mo", "Mo", "Mo", "Mo", "Mo", "Mo", "Mo", "Mo", "Mo", "Mo", "Mo", "Mo", "Mo", "Mo", "Mo", "Mo", "Mo", "Mo", "Mo", "Mo", "Mo", "Mo", "Mo", "Mo", "Mo", "Mo", "Mo", "Mo", "Mo", "Mo", "Mo", "Mo", "Mo", "Mo", "Mo", "Mo", "Mo", "Mo", "Mo", "Mo", "Mo", "Mo", "Mo", "Mo", "Mo", "Mo", "Mo", "Mo", "Mo", "Mo", "Mo", "Mo", "Mo", "Mo", "Mo", "Mo", "Mo", "Mo", "Mo", "Mo", "Mo", "Mo", "Mo", "Mo", "Mo", "Mo", "Mo", "Mo", "Mo", "Mo", "Mo", "Mo", "Mo", "Mo", "Mo", "Mo", "Mo", "Mo", "Mo", "Mo", "Mo", "Mo", "Mo", "Mo", "Mo", "Mo", "Mo", "Mo", "Mo", "Mo", "Mo", "Mo", "Mo", "Mo", "Mo", "Mo", "Mo", "Mo", "Mo", "Mo", "Mo", "Mo", "Mo", "Mo", "Mo", "Mo", "Mo", "Mo", "Mo", "Mo", "Mo", "Mo", "Mo", "Mo", "Mo", "Mo", "Mo", "Mo", "Mo", "Mo", "Mo", "Mo", "Mo", "Mo", "Mo", "Mo"], "cell": [[12.6044, 0.0, 0.0], [0.0, 12.6044, 0.0], [0.0, 0.0, 12.6044]], "positions": [[0.000457, 0.001355, 0.004553], [1.573596, 1.574494, 1.577692], [0.000457, 0.001355, 3.147418], [1.575987, 1.576885, 4.729445], [0.000457, 0.001355, 6.306753], [1.575987, 1.576885, 7.884061], [0.000457, 0.001355, 9.466087], [1.573596, 1.574494, 11.035814], [0.000457, 3.144221, 0.004553], [1.575987, 4.726247, 1.580082], [0.000457, 3.151426, 3.154624], [1.575846, 4.727996, 4.731193], [0.000457, 3.151955, 6.306753], [1.575846, 4.727996, 7.882312], [0.000457, 3.151426, 9.458882], [1.575987, 4.726247, 11.033423], [0.000457, 6.303555, 0.004553], [1.575987, 7.880863, 1.580082], [0.000457, 6.303555, 3.155153], [1.575846, 7.879115, 4.731193], [0.000457, 6.303555, 6.306753], [1.575846, 7.879115, 7.882312], [0.000457, 6.303555, 9.458353], [1.575987, 7.880863, 11.033423], [0.000457, 9.46289, 0.004553], [1.573596, 11.032617, 1.577692], [0.000457, 9.455684, 3.154624], [1.575987, 11.030226, 4.729445], [0.000457, 9.455156, 6.306753], [1.575987, 11.030226, 7.884061], [0.000457, 9.455684, 9.458882], [1.573596, 11.032617, 11.035814], [3.143323, 0.001355, 0.004553], [4.725349, 1.576885, 1.580082], [3.150528, 0.001355, 3.154624], [4.727098, 1.576744, 4.731193], [3.151057, 0.001355, 6.306753], [4.727098, 1.576744, 7.882312], [3.150528, 0.001355, 9.458882], [4.725349, 1.576885, 11.033423], [3.150528, 3.151426, 0.004553], [4.727098, 4.727996, 1.579941], [3.153401, 3.154299, 3.157497], [4.72662, 4.727518, 4.730716], [3.151287, 3.152185, 6.306753], [4.72662, 4.727518, 7.88279], [3.153401, 3.154299, 9.456009], [4.727098, 4.727996, 11.033564], [3.151057, 6.303555, 0.004553], [4.727098, 7.879115, 1.579941], [3.151287, 6.303555, 3.155382], [4.72662, 7.879592, 4.730716], [3.151254, 6.303555, 6.306753], [4.72662, 7.879592, 7.88279], [3.151287, 6.303555, 9.458123], [4.727098, 7.879115, 11.033564], [3.150528, 9.455684, 0.004553], [4.725349, 11.030226, 1.580082], [3.153401, 9.452811, 3.157497], [4.727098, 11.030367, 4.731193], [3.151287, 9.454926, 6.306753], [4.727098, 11.030367, 7.882312], [3.153401, 9.452811, 9.456009], [4.725349, 11.030226, 11.033423], [6.302657, 0.001355, 0.004553], [7.879965, 1.576885, 1.580082], [6.302657, 0.001355, 3.155153], [7.878217, 1.576744, 4.731193], [6.302657, 0.001355, 6.306753], [7.878217, 1.576744, 7.882312], [6.302657, 0.001355, 9.458353], [7.879965, 1.576885, 11.033423], [6.302657, 3.151955, 0.004553], [7.878217, 4.727996, 1.579941], [6.302657, 3.152185, 3.155382], [7.878694, 4.727518, 4.730716], [6.302657, 3.152153, 6.306753], [7.878694, 4.727518, 7.88279], [6.302657, 3.152185, 9.458123], [7.878217, 4.727996, 11.033564], [6.302657, 6.303555, 0.004553], [7.878217, 7.879115, 1.579941], [6.302657, 6.303555, 3.15535], [7.878694, 7.879592, 4.730716], [6.302657, 6.303555, 6.306753], [7.878694, 7.879592, 7.88279], [6.302657, 6.303555, 9.458156], [7.878217, 7.879115, 11.033564], [6.302657, 9.455156, 0.004553], [7.879965, 11.030226, 1.580082], [6.302657, 9.454926, 3.155382], [7.878217, 11.030367, 4.731193], [6.302657, 9.454958, 6.306753], [7.878217, 11.030367, 7.882312], [6.302657, 9.454926, 9.458123], [7.879965, 11.030226, 11.033423], [9.461992, 0.001355, 0.004553], [11.031718, 1.574494, 1.577692], [9.454786, 0.001355, 3.154624], [11.029328, 1.576885, 4.729445], [9.454257, 0.001355, 6.306753], [11.029328, 1.576885, 7.884061], [9.454786, 0.001355, 9.458882], [11.031718, 1.574494, 11.035814], [9.454786, 3.151426, 0.004553], [11.029328, 4.726247, 1.580082], [9.451913, 3.154299, 3.157497], [11.029469, 4.727996, 4.731193], [9.454028, 3.152185, 6.306753], [11.029469, 4.727996, 7.882312], [9.451913, 3.154299, 9.456009], [11.029328, 4.726247, 11.033423], [9.454257, 6.303555, 0.004553], [11.029328, 7.880863, 1.580082], [9.454028, 6.303555, 3.155382], [11.029469, 7.879115, 4.731193], [9.45406, 6.303555, 6.306753], [11.029469, 7.879115, 7.882312], [9.454028, 6.303555, 9.458123], [11.029328, 7.880863, 11.033423], [9.454786, 9.455684, 0.004553], [11.031718, 11.032617, 1.577692], [9.451913, 9.452811, 3.157497], [11.029328, 11.030226, 4.729445], [9.454028, 9.454926, 6.306753], [11.029328, 11.030226, 7.884061], [9.451913, 9.452811, 9.456009], [11.031718, 11.032617, 11.035814]]}}, {"cell": "clean Σ3(111) tilt boundary", "k_mesh": [5, 5, 2], "energy_eV": -476871.49597638065, "stress_GPa": [[2.1327, -0.0106, -0.0031], [-0.0106, 2.119, -0.0477], [-0.0031, -0.0477, 0.9486]], "total_site_moment_bohr_magnetons": 0.0, "start_made_by": "relaxation in the learned potential PET-OMat", "start_angstrom": {"symbols": ["Mo", "Mo", "Mo", "Mo", "Mo", "Mo", "Mo", "Mo", "Mo", "Mo", "Mo", "Mo", "Mo", "Mo", "Mo", "Mo", "Mo", "Mo", "Mo", "Mo", "Mo", "Mo", "Mo", "Mo", "Mo", "Mo", "Mo", "Mo", "Mo", "Mo", "Mo", "Mo", "Mo", "Mo", "Mo", "Mo", "Mo", "Mo", "Mo", "Mo", "Mo", "Mo", "Mo", "Mo", "Mo", "Mo", "Mo", "Mo", "Mo", "Mo", "Mo", "Mo", "Mo", "Mo", "Mo", "Mo", "Mo", "Mo", "Mo", "Mo", "Mo", "Mo", "Mo", "Mo", "Mo", "Mo", "Mo", "Mo", "Mo", "Mo", "Mo", "Mo", "Mo", "Mo", "Mo", "Mo", "Mo", "Mo", "Mo", "Mo", "Mo", "Mo", "Mo", "Mo", "Mo", "Mo", "Mo", "Mo", "Mo", "Mo", "Mo", "Mo", "Mo", "Mo", "Mo", "Mo"], "cell": [[8.912657, 0.0, 0.0], [4.456328, 7.718587, 0.0], [-1.931076, 0.771859, 22.430559]], "positions": [[-0.902626, 1.562331, 17.290466], [1.399694, 2.72393, 18.512611], [3.628939, 4.012371, 19.229863], [-0.82497, 1.433999, 20.139424], [1.400977, 2.724007, 21.103054], [3.631038, 4.007791, 21.969558], [1.105023, 0.664023, 0.485486], [3.335085, 1.947806, 1.35199], [5.561031, 3.237814, 2.315621], [1.107122, 0.659443, 3.225182], [3.336367, 1.947883, 3.942433], [5.638687, 3.109482, 5.164578], [1.254547, 2.976905, 16.066221], [5.712955, 8.122096, 15.34456], [3.481143, 1.694458, 14.435229], [1.254851, 2.977047, 13.47698], [5.709964, 8.125701, 12.613772], [3.482292, 1.692371, 11.679407], [1.25377, 2.979443, 10.775637], [1.254262, 0.405406, 9.841272], [3.48121, 1.694767, 8.978065], [1.254918, 2.977355, 8.019815], [1.25127, 0.409011, 7.110484], [3.481514, 1.694908, 6.388823], [1.325538, 5.421625, 17.290466], [3.627858, 6.583223, 18.512611], [5.857103, 7.871664, 19.229863], [1.403195, 5.293293, 20.139424], [3.629141, 6.5833, 21.103054], [5.859202, 7.867084, 21.969558], [3.333187, 4.523316, 0.485486], [5.563249, 5.8071, 1.35199], [7.789195, 7.097108, 2.315621], [3.335286, 4.518736, 3.225182], [5.564531, 5.807177, 3.942433], [7.866851, 6.968776, 5.164578], [3.482712, 6.836199, 16.066221], [3.484791, 4.262803, 15.34456], [5.709307, 5.553752, 14.435229], [3.483015, 6.83634, 13.47698], [3.4818, 4.266408, 12.613772], [5.710456, 5.551664, 11.679407], [3.481934, 6.838736, 10.775637], [3.482426, 4.264699, 9.841272], [5.709375, 5.55406, 8.978065], [3.483082, 6.836649, 8.019815], [3.479435, 4.268304, 7.110484], [5.709678, 5.554202, 6.388823], [3.553702, 1.562331, 17.290466], [5.856023, 2.72393, 18.512611], [8.085267, 4.012371, 19.229863], [3.631359, 1.433999, 20.139424], [5.857305, 2.724007, 21.103054], [8.087367, 4.007791, 21.969558], [5.561351, 0.664023, 0.485486], [7.791413, 1.947806, 1.35199], [10.017359, 3.237814, 2.315621], [5.56345, 0.659443, 3.225182], [7.792695, 1.947883, 3.942433], [10.095016, 3.109482, 5.164578], [5.710876, 2.976905, 16.066221], [10.169283, 8.122096, 15.34456], [7.937472, 1.694458, 14.435229], [5.711179, 2.977047, 13.47698], [10.166292, 8.125701, 12.613772], [7.93862, 1.692371, 11.679407], [5.710098, 2.979443, 10.775637], [5.71059, 0.405406, 9.841272], [7.937539, 1.694767, 8.978065], [5.711246, 2.977355, 8.019815], [5.707599, 0.409011, 7.110484], [7.937842, 1.694908, 6.388823], [5.781867, 5.421625, 17.290466], [8.084187, 6.583223, 18.512611], [10.313432, 7.871664, 19.229863], [5.859523, 5.293293, 20.139424], [8.085469, 6.5833, 21.103054], [10.315531, 7.867084, 21.969558], [7.789516, 4.523316, 0.485486], [10.019577, 5.8071, 1.35199], [12.245523, 7.097108, 2.315621], [7.791615, 4.518736, 3.225182], [10.020859, 5.807177, 3.942433], [12.32318, 6.968776, 5.164578], [7.93904, 6.836199, 16.066221], [7.941119, 4.262803, 15.34456], [10.165636, 5.553752, 14.435229], [7.939343, 6.83634, 13.47698], [7.938128, 4.266408, 12.613772], [10.166784, 5.551664, 11.679407], [7.938262, 6.838736, 10.775637], [7.938754, 4.264699, 9.841272], [10.165703, 5.55406, 8.978065], [7.93941, 6.836649, 8.019815], [7.935763, 4.268304, 7.110484], [10.166006, 5.554202, 6.388823]]}, "relaxed_by_dft_angstrom": {"symbols": ["Mo", "Mo", "Mo", "Mo", "Mo", "Mo", "Mo", "Mo", "Mo", "Mo", "Mo", "Mo", "Mo", "Mo", "Mo", "Mo", "Mo", "Mo", "Mo", "Mo", "Mo", "Mo", "Mo", "Mo", "Mo", "Mo", "Mo", "Mo", "Mo", "Mo", "Mo", "Mo", "Mo", "Mo", "Mo", "Mo", "Mo", "Mo", "Mo", "Mo", "Mo", "Mo", "Mo", "Mo", "Mo", "Mo", "Mo", "Mo", "Mo", "Mo", "Mo", "Mo", "Mo", "Mo", "Mo", "Mo", "Mo", "Mo", "Mo", "Mo", "Mo", "Mo", "Mo", "Mo", "Mo", "Mo", "Mo", "Mo", "Mo", "Mo", "Mo", "Mo", "Mo", "Mo", "Mo", "Mo", "Mo", "Mo", "Mo", "Mo", "Mo", "Mo", "Mo", "Mo", "Mo", "Mo", "Mo", "Mo", "Mo", "Mo", "Mo", "Mo", "Mo", "Mo", "Mo", "Mo"], "cell": [[8.912657, 0.0, 0.0], [4.456328, 7.718587, 0.0], [-1.931076, 0.771859, 22.430559]], "positions": [[-0.900266, 1.562659, 17.299248], [1.403379, 2.722577, 18.505559], [3.626514, 4.017454, 19.21225], [-0.82319, 1.432791, 20.157596], [1.39836, 2.728034, 21.085466], [3.630454, 4.008203, 21.99138], [1.105607, 0.66361, 0.463664], [3.337702, 1.943779, 1.369579], [5.559251, 3.239023, 2.297448], [1.109548, 0.654359, 3.242795], [3.332682, 1.949237, 3.949485], [5.636327, 3.109155, 5.155797], [1.253321, 2.978602, 16.075356], [5.714002, 8.118224, 15.353528], [3.479322, 1.69687, 14.428457], [1.25583, 2.973703, 13.498294], [5.709014, 8.126909, 12.601157], [3.481327, 1.693572, 11.690782], [1.254734, 2.978241, 10.764262], [1.255211, 0.404198, 9.853887], [3.480231, 1.69811, 8.95675], [1.256739, 2.974943, 8.026587], [1.250223, 0.412883, 7.101516], [3.48274, 1.693211, 6.379689], [1.327898, 5.421952, 17.299248], [3.631543, 6.58187, 18.505559], [5.854678, 7.876748, 19.21225], [1.404974, 5.292084, 20.157596], [3.626524, 6.587328, 21.085466], [5.858618, 7.867497, 21.99138], [3.333771, 4.522904, 0.463664], [5.565866, 5.803073, 1.369579], [7.787415, 7.098316, 2.297448], [3.337712, 4.513653, 3.242795], [5.560846, 5.80853, 3.949485], [7.864491, 6.968448, 5.155797], [3.481485, 6.837896, 16.075356], [3.485838, 4.258931, 15.353528], [5.707486, 5.556164, 14.428457], [3.483994, 6.832996, 13.498294], [3.48085, 4.267615, 12.601157], [5.709491, 5.552866, 11.690782], [3.482898, 6.837535, 10.764262], [3.483375, 4.263492, 9.853887], [5.708395, 5.557404, 8.95675], [3.484903, 6.834237, 8.026587], [3.478387, 4.272176, 7.101516], [5.710904, 5.552505, 6.379689], [3.556062, 1.562659, 17.299248], [5.859707, 2.722577, 18.505559], [8.082842, 4.017454, 19.21225], [3.633139, 1.432791, 20.157596], [5.854688, 2.728034, 21.085466], [8.086783, 4.008203, 21.99138], [5.561936, 0.66361, 0.463664], [7.79403, 1.943779, 1.369579], [10.01558, 3.239023, 2.297448], [5.565876, 0.654359, 3.242795], [7.789011, 1.949237, 3.949485], [10.092656, 3.109155, 5.155797], [5.70965, 2.978602, 16.075356], [10.17033, 8.118224, 15.353528], [7.935651, 1.69687, 14.428457], [5.712159, 2.973703, 13.498294], [10.165342, 8.126909, 12.601157], [7.937656, 1.693572, 11.690782], [5.711063, 2.978241, 10.764262], [5.71154, 0.404198, 9.853887], [7.936559, 1.69811, 8.95675], [5.713068, 2.974943, 8.026587], [5.706552, 0.412883, 7.101516], [7.939069, 1.693211, 6.379689], [5.784226, 5.421952, 17.299248], [8.087871, 6.58187, 18.505559], [10.311006, 7.876748, 19.21225], [5.861303, 5.292084, 20.157596], [8.082852, 6.587328, 21.085466], [10.314947, 7.867497, 21.99138], [7.7901, 4.522904, 0.463664], [10.022194, 5.803073, 1.369579], [12.243744, 7.098316, 2.297448], [7.79404, 4.513653, 3.242795], [10.017175, 5.80853, 3.949485], [12.32082, 6.968448, 5.155797], [7.937814, 6.837896, 16.075356], [7.942166, 4.258931, 15.353528], [10.163815, 5.556164, 14.428457], [7.940323, 6.832996, 13.498294], [7.937178, 4.267615, 12.601157], [10.16582, 5.552866, 11.690782], [7.939227, 6.837535, 10.764262], [7.939704, 4.263492, 9.853887], [10.164723, 5.557404, 8.95675], [7.941232, 6.834237, 8.026587], [7.934716, 4.272176, 7.101516], [10.167233, 5.552505, 6.379689]]}}, {"cell": "Σ3(111) tilt boundary with one Re", "site": "in place of one Mo, 0.1 Å from site 1, with like sites only 2.45 Å apart, 11 neighbours at 2.46–3.03 Å and the next at 3.98", "energy_from_the_grain_eV": -0.45, "k_mesh": [5, 5, 2], "energy_eV": -482785.1256720563, "stress_GPa": [[2.3252, -0.0204, 0.046], [-0.0204, 2.2901, -0.1423], [0.046, -0.1423, 0.9921]], "total_site_moment_bohr_magnetons": 0.0, "start_made_by": "relaxation in the learned potential PET-OMat", "start_angstrom": {"symbols": ["Mo", "Mo", "Mo", "Mo", "Mo", "Mo", "Mo", "Mo", "Mo", "Mo", "Mo", "Mo", "Mo", "Mo", "Mo", "Mo", "Mo", "Mo", "Mo", "Mo", "Mo", "Mo", "Mo", "Mo", "Mo", "Mo", "Mo", "Mo", "Mo", "Mo", "Mo", "Mo", "Mo", "Mo", "Mo", "Mo", "Mo", "Mo", "Mo", "Mo", "Mo", "Mo", "Mo", "Mo", "Mo", "Mo", "Mo", "Mo", "Mo", "Mo", "Mo", "Mo", "Mo", "Mo", "Mo", "Mo", "Mo", "Mo", "Mo", "Mo", "Mo", "Mo", "Mo", "Mo", "Mo", "Mo", "Mo", "Mo", "Mo", "Mo", "Mo", "Mo", "Mo", "Mo", "Mo", "Mo", "Mo", "Mo", "Mo", "Mo", "Mo", "Mo", "Re", "Mo", "Mo", "Mo", "Mo", "Mo", "Mo", "Mo", "Mo", "Mo", "Mo", "Mo", "Mo", "Mo"], "cell": [[8.912657, 0.0, 0.0], [4.456328, 7.718587, 0.0], [-1.931076, 0.771859, 22.430559]], "positions": [[-0.898508, 1.565458, 17.30422], [1.412066, 2.726356, 18.511077], [3.635276, 4.020562, 19.217454], [-0.814102, 1.435233, 20.164086], [1.406759, 2.730139, 21.092558], [3.639996, 4.009951, 21.996034], [1.11484, 0.665617, 0.475221], [3.350743, 1.946901, 1.380305], [5.568769, 3.242084, 2.298204], [1.118697, 0.656441, 3.252036], [3.341284, 1.951031, 3.955863], [5.637457, 3.11281, 5.160474], [1.247608, 2.982918, 16.081357], [5.708904, 8.123022, 15.358417], [3.473486, 1.701624, 14.43416], [1.250206, 2.979097, 13.502857], [5.703212, 8.131572, 12.606569], [3.475186, 1.698448, 11.6961], [1.248694, 2.983325, 10.769716], [1.24882, 0.410044, 9.857055], [3.47228, 1.704927, 8.962712], [1.250292, 2.985241, 8.026827], [1.245021, 0.418291, 7.106061], [3.476898, 1.696977, 6.386744], [1.330177, 5.424463, 17.304062], [3.640059, 6.585212, 18.511043], [5.862287, 7.88075, 19.215816], [1.413909, 5.294703, 20.162077], [3.635418, 6.590543, 21.092423], [5.866334, 7.870294, 21.997742], [3.342244, 4.525275, 0.467446], [5.575515, 5.801474, 1.379746], [7.80058, 7.098351, 2.305576], [3.346478, 4.515928, 3.253348], [5.570397, 5.813916, 3.956022], [7.880735, 6.963401, 5.158661], [3.476184, 6.842997, 16.081143], [3.48096, 4.26342, 15.359421], [5.701601, 5.560383, 14.434264], [3.477885, 6.837243, 13.502805], [3.474828, 4.272552, 12.606301], [5.703505, 5.557981, 11.695824], [3.476996, 6.842827, 10.769679], [3.476526, 4.269018, 9.858621], [5.701195, 5.563356, 8.962436], [3.475546, 6.837756, 8.029497], [3.466564, 4.281202, 7.10805], [5.704998, 5.55875, 6.386947], [3.557942, 1.565723, 17.30391], [5.868166, 2.726409, 18.511279], [8.091689, 4.019414, 19.216227], [3.642241, 1.43528, 20.162434], [5.86375, 2.730304, 21.092697], [8.096202, 4.00725, 21.997951], [5.571313, 0.663777, 0.468562], [7.799053, 1.947536, 1.380736], [10.024923, 3.246866, 2.30688], [5.575499, 0.647356, 3.259355], [7.797561, 1.952404, 3.95615], [10.093044, 3.124572, 5.155624], [5.704115, 2.983061, 16.081352], [10.165619, 8.122797, 15.358707], [7.929974, 1.701361, 14.434224], [5.706481, 2.978498, 13.50346], [10.159561, 8.131306, 12.606972], [7.931907, 1.698416, 11.69636], [5.704836, 2.983425, 10.770377], [5.705425, 0.409824, 9.85934], [7.932038, 1.703783, 8.96321], [5.706024, 2.981268, 8.033618], [5.701176, 0.420718, 7.121136], [7.932587, 1.697432, 6.387002], [5.785755, 5.424561, 17.30427], [8.09649, 6.585168, 18.509021], [10.320969, 7.880783, 19.216058], [5.870263, 5.294693, 20.162304], [8.091522, 6.589929, 21.081622], [10.326386, 7.870467, 21.997674], [7.800896, 4.525553, 0.467906], [10.031923, 5.804264, 1.348268], [12.248333, 7.097917, 2.306528], [7.808524, 4.51814, 3.256451], [10.027368, 5.810177, 3.913262], [12.308802, 6.965712, 5.157836], [7.931981, 6.842982, 16.079517], [7.937368, 4.263276, 15.359088], [10.158488, 5.560268, 14.435135], [7.935269, 6.837362, 13.502688], [7.931792, 4.272524, 12.606564], [10.159839, 5.55793, 11.692672], [7.932586, 6.842978, 10.769562], [7.933827, 4.268696, 9.859143], [10.15848, 5.562811, 8.960781], [7.936669, 6.838408, 8.031339], [7.931072, 4.2787, 7.114195], [10.156672, 5.565244, 6.3564]]}, "relaxed_by_dft_angstrom": {"symbols": ["Mo", "Mo", "Mo", "Mo", "Mo", "Mo", "Mo", "Mo", "Mo", "Mo", "Mo", "Mo", "Mo", "Mo", "Mo", "Mo", "Mo", "Mo", "Mo", "Mo", "Mo", "Mo", "Mo", "Mo", "Mo", "Mo", "Mo", "Mo", "Mo", "Mo", "Mo", "Mo", "Mo", "Mo", "Mo", "Mo", "Mo", "Mo", "Mo", "Mo", "Mo", "Mo", "Mo", "Mo", "Mo", "Mo", "Mo", "Mo", "Mo", "Mo", "Mo", "Mo", "Mo", "Mo", "Mo", "Mo", "Mo", "Mo", "Mo", "Mo", "Mo", "Mo", "Mo", "Mo", "Mo", "Mo", "Mo", "Mo", "Mo", "Mo", "Mo", "Mo", "Mo", "Mo", "Mo", "Mo", "Mo", "Mo", "Mo", "Mo", "Mo", "Mo", "Re", "Mo", "Mo", "Mo", "Mo", "Mo", "Mo", "Mo", "Mo", "Mo", "Mo", "Mo", "Mo", "Mo"], "cell": [[8.912657, 0.0, 0.0], [4.456328, 7.718587, 0.0], [-1.931076, 0.771859, 22.430559]], "positions": [[-0.89928, 1.56686, 17.300511], [1.412738, 2.724507, 18.511398], [3.635445, 4.018789, 19.21666], [-0.813372, 1.433548, 20.160214], [1.408061, 2.728315, 21.092578], [3.641018, 4.007573, 21.995489], [1.115886, 0.663143, 0.47758], [3.352968, 1.9462, 1.380897], [5.569889, 3.239189, 2.296948], [1.120243, 0.651925, 3.259938], [3.346853, 1.945922, 3.954467], [5.638769, 3.112738, 5.158098], [1.247282, 2.982541, 16.081805], [5.709074, 8.123547, 15.356805], [3.473101, 1.703057, 14.434075], [1.250164, 2.980873, 13.502351], [5.7024, 8.133315, 12.6074], [3.474864, 1.700426, 11.695676], [1.247188, 2.984671, 10.769675], [1.247157, 0.413674, 9.857212], [3.47044, 1.707321, 8.962893], [1.249008, 2.992088, 8.025196], [1.242243, 0.422755, 7.105693], [3.474116, 1.699454, 6.385884], [1.329461, 5.425299, 17.302747], [3.640089, 6.582598, 18.511148], [5.862221, 7.878736, 19.215525], [1.414476, 5.293032, 20.160847], [3.636341, 6.587944, 21.092326], [5.866289, 7.86897, 21.997959], [3.341511, 4.524161, 0.467705], [5.575763, 5.797213, 1.379496], [7.802526, 7.0945, 2.308889], [3.344006, 4.513665, 3.257342], [5.573631, 5.805335, 3.951341], [7.884364, 6.962565, 5.165615], [3.476479, 6.844286, 16.081754], [3.480829, 4.264206, 15.359224], [5.700924, 5.561546, 14.433963], [3.477593, 6.838367, 13.502616], [3.473662, 4.274382, 12.606318], [5.702625, 5.55971, 11.695093], [3.476821, 6.846156, 10.769711], [3.475101, 4.271693, 9.858131], [5.700267, 5.566429, 8.961533], [3.472913, 6.840384, 8.028855], [3.466544, 4.284522, 7.106732], [5.704503, 5.566391, 6.384174], [3.557985, 1.566106, 17.304065], [5.867796, 2.724281, 18.51118], [8.091818, 4.016207, 19.216017], [3.64264, 1.432298, 20.161105], [5.863944, 2.728735, 21.092196], [8.097275, 4.003979, 21.998116], [5.572426, 0.660198, 0.468937], [7.798204, 1.946385, 1.381616], [10.027221, 3.242599, 2.308944], [5.577268, 0.638519, 3.263185], [7.800243, 1.946088, 3.955735], [10.09329, 3.128799, 5.160316], [5.704514, 2.983299, 16.081036], [10.165198, 8.123448, 15.357282], [7.929675, 1.702699, 14.433717], [5.706006, 2.9803, 13.503166], [10.15859, 8.132916, 12.607456], [7.930409, 1.70049, 11.696079], [5.70375, 2.986088, 10.769381], [5.704108, 0.412723, 9.858202], [7.931614, 1.706349, 8.963272], [5.703938, 2.986569, 8.031593], [5.699051, 0.423197, 7.125296], [7.931205, 1.70087, 6.386886], [5.78608, 5.425169, 17.30354], [8.097093, 6.582886, 18.507639], [10.321969, 7.878952, 19.215983], [5.871675, 5.2935, 20.161106], [8.092293, 6.588127, 21.082925], [10.328313, 7.869024, 21.997931], [7.80328, 4.524201, 0.468123], [10.031625, 5.8028, 1.349666], [12.250515, 7.093715, 2.309335], [7.811494, 4.514281, 3.259621], [10.029886, 5.801727, 3.904998], [12.306057, 6.964468, 5.164966], [7.931584, 6.843336, 16.079335], [7.937324, 4.264268, 15.358041], [10.158118, 5.561481, 14.435509], [7.934833, 6.838537, 13.50193], [7.930863, 4.274437, 12.606874], [10.158897, 5.560315, 11.691345], [7.930458, 6.846044, 10.769907], [7.93263, 4.271521, 9.858259], [10.158209, 5.563857, 8.965414], [7.935883, 6.84171, 8.031075], [7.929598, 4.283159, 7.114601], [10.155166, 5.572009, 6.349517]]}}, {"cell": "Σ3(111) tilt boundary with one Re", "site": "in place of one Mo, 0.0 Å from site 4, 14 neighbours at 2.72–3.15 Å and the next at 4.45", "energy_from_the_grain_eV": -0.095, "k_mesh": [5, 5, 2], "energy_eV": -482784.77078155073, "stress_GPa": [[2.3438, -0.0134, 0.0136], [-0.0134, 2.3317, -0.0788], [0.0136, -0.0788, 1.1221]], "total_site_moment_bohr_magnetons": 0.0, "start_made_by": "relaxation in the learned potential PET-OMat", "start_angstrom": {"symbols": ["Mo", "Mo", "Mo", "Mo", "Mo", "Mo", "Mo", "Mo", "Mo", "Mo", "Mo", "Mo", "Mo", "Mo", "Mo", "Mo", "Mo", "Mo", "Mo", "Mo", "Mo", "Mo", "Mo", "Mo", "Mo", "Mo", "Mo", "Mo", "Mo", "Mo", "Mo", "Mo", "Mo", "Mo", "Mo", "Mo", "Mo", "Mo", "Mo", "Mo", "Mo", "Mo", "Mo", "Mo", "Mo", "Mo", "Mo", "Mo", "Mo", "Mo", "Mo", "Mo", "Mo", "Mo", "Mo", "Mo", "Mo", "Mo", "Mo", "Mo", "Mo", "Mo", "Mo", "Mo", "Mo", "Mo", "Mo", "Mo", "Mo", "Mo", "Mo", "Mo", "Mo", "Mo", "Mo", "Mo", "Mo", "Mo", "Mo", "Mo", "Re", "Mo", "Mo", "Mo", "Mo", "Mo", "Mo", "Mo", "Mo", "Mo", "Mo", "Mo", "Mo", "Mo", "Mo", "Mo"], "cell": [[8.912657, 0.0, 0.0], [4.456328, 7.718587, 0.0], [-1.931076, 0.771859, 22.430559]], "positions": [[-0.897939, 1.566416, 17.304766], [1.410542, 2.727989, 18.514078], [3.632946, 4.021826, 19.220447], [-0.816961, 1.436487, 20.166758], [1.405277, 2.732975, 21.097937], [3.639233, 4.01253, 22.000416], [1.109026, 0.665627, 0.474775], [3.344879, 1.948504, 1.380676], [5.567883, 3.244297, 2.304237], [1.119128, 0.659891, 3.244915], [3.339485, 1.955311, 3.968002], [5.637059, 3.110859, 5.154629], [1.249, 2.981503, 16.082802], [5.710242, 8.121357, 15.359193], [3.474714, 1.699761, 14.433862], [1.251356, 2.9766, 13.503584], [5.704533, 8.129392, 12.605837], [3.476906, 1.696322, 11.696133], [1.250228, 2.981143, 10.768874], [1.250617, 0.407069, 9.857554], [3.475628, 1.70139, 8.962913], [1.251426, 2.978762, 8.02983], [1.242756, 0.415439, 7.104752], [3.478943, 1.695178, 6.394706], [1.329495, 5.423796, 17.305286], [3.639372, 6.586563, 18.511755], [5.862069, 7.882812, 19.220297], [1.412482, 5.29788, 20.166974], [3.631444, 6.593354, 21.091454], [5.866442, 7.870751, 22.000235], [3.341219, 4.532398, 0.475059], [5.573549, 5.807047, 1.371631], [7.795082, 7.102412, 2.304085], [3.345594, 4.51643, 3.245393], [5.55525, 5.821932, 3.94438], [7.866326, 6.972547, 5.155647], [3.476544, 6.841806, 16.081315], [3.481843, 4.262073, 15.359512], [5.703053, 5.558862, 14.434406], [3.479779, 6.835758, 13.503122], [3.476567, 4.270577, 12.605796], [5.705017, 5.555656, 11.694582], [3.478381, 6.840344, 10.76811], [3.478899, 4.266553, 9.857389], [5.703261, 5.560808, 8.958564], [3.480136, 6.837404, 8.031567], [3.473831, 4.278682, 7.102746], [5.707489, 5.556212, 6.375586], [3.556974, 1.566365, 17.304892], [5.867051, 2.728899, 18.51188], [8.091048, 4.021991, 19.220624], [3.642119, 1.436365, 20.166899], [5.861787, 2.730345, 21.091662], [8.093529, 4.01265, 22.000434], [5.572863, 0.665889, 0.474119], [7.80133, 1.947509, 1.373558], [10.021676, 3.244916, 2.304993], [5.571273, 0.66014, 3.244883], [7.79601, 1.938489, 3.945272], [10.095571, 3.110997, 5.154131], [5.704992, 2.981582, 16.081231], [10.166382, 8.121387, 15.35869], [7.931319, 1.699783, 14.434024], [5.70809, 2.976763, 13.50302], [10.161213, 8.129446, 12.605781], [7.93338, 1.696296, 11.695027], [5.706713, 2.981239, 10.768646], [5.707213, 0.407088, 9.857747], [7.932241, 1.701667, 8.959624], [5.70891, 2.979174, 8.030144], [5.706151, 0.414543, 7.106835], [7.933792, 1.700892, 6.379362], [5.785907, 5.424954, 17.305082], [8.094442, 6.586422, 18.51185], [10.318204, 7.882089, 19.211352], [5.868607, 5.296712, 20.164605], [8.09195, 6.593191, 21.091606], [10.322713, 7.871244, 21.997499], [7.797725, 4.527734, 0.465623], [10.029731, 5.807543, 1.372552], [12.249333, 7.105474, 2.298393], [7.802141, 4.518335, 3.253189], [10.03747, 5.822626, 3.945451], [12.319154, 6.977533, 5.143419], [7.933678, 6.841805, 16.08144], [7.938592, 4.262012, 15.359586], [10.159491, 5.558519, 14.434259], [7.936126, 6.835536, 13.503099], [7.932998, 4.270364, 12.605871], [10.161555, 5.555539, 11.694891], [7.934671, 6.840061, 10.768539], [7.935266, 4.266485, 9.857969], [10.160516, 5.560326, 8.959113], [7.936164, 6.836066, 8.030911], [7.929622, 4.277298, 7.106913], [10.159495, 5.555626, 6.377655]]}, "relaxed_by_dft_angstrom": {"symbols": ["Mo", "Mo", "Mo", "Mo", "Mo", "Mo", "Mo", "Mo", "Mo", "Mo", "Mo", "Mo", "Mo", "Mo", "Mo", "Mo", "Mo", "Mo", "Mo", "Mo", "Mo", "Mo", "Mo", "Mo", "Mo", "Mo", "Mo", "Mo", "Mo", "Mo", "Mo", "Mo", "Mo", "Mo", "Mo", "Mo", "Mo", "Mo", "Mo", "Mo", "Mo", "Mo", "Mo", "Mo", "Mo", "Mo", "Mo", "Mo", "Mo", "Mo", "Mo", "Mo", "Mo", "Mo", "Mo", "Mo", "Mo", "Mo", "Mo", "Mo", "Mo", "Mo", "Mo", "Mo", "Mo", "Mo", "Mo", "Mo", "Mo", "Mo", "Mo", "Mo", "Mo", "Mo", "Mo", "Mo", "Mo", "Mo", "Mo", "Mo", "Re", "Mo", "Mo", "Mo", "Mo", "Mo", "Mo", "Mo", "Mo", "Mo", "Mo", "Mo", "Mo", "Mo", "Mo", "Mo"], "cell": [[8.912657, 0.0, 0.0], [4.456328, 7.718587, 0.0], [-1.931076, 0.771859, 22.430559]], "positions": [[-0.89807, 1.567828, 17.303467], [1.410758, 2.726281, 18.513816], [3.63271, 4.020878, 19.219902], [-0.816546, 1.43532, 20.165077], [1.405931, 2.732088, 21.099504], [3.640928, 4.012206, 22.001813], [1.10948, 0.665449, 0.476675], [3.345176, 1.947205, 1.380917], [5.568587, 3.24271, 2.305424], [1.116692, 0.654345, 3.248431], [3.341967, 1.952236, 3.962731], [5.637098, 3.111678, 5.154503], [1.249163, 2.981731, 16.082786], [5.710145, 8.121185, 15.359717], [3.474349, 1.700433, 14.43284], [1.251601, 2.977549, 13.503339], [5.703823, 8.130589, 12.605294], [3.476467, 1.697264, 11.694728], [1.24933, 2.982924, 10.767805], [1.249306, 0.408602, 9.856976], [3.474908, 1.702649, 8.962535], [1.250974, 2.980816, 8.028489], [1.242797, 0.417572, 7.102105], [3.477685, 1.69688, 6.393006], [1.328683, 5.424901, 17.302806], [3.64087, 6.584713, 18.512362], [5.861912, 7.881824, 19.220185], [1.413139, 5.296947, 20.165206], [3.630793, 6.593017, 21.091639], [5.86709, 7.868533, 22.001368], [3.341479, 4.53238, 0.477026], [5.570887, 5.807985, 1.375402], [7.795913, 7.101121, 2.305743], [3.346241, 4.517358, 3.248757], [5.556706, 5.81792, 3.943105], [7.866952, 6.97228, 5.156919], [3.4759, 6.841615, 16.082759], [3.482316, 4.262363, 15.359655], [5.702704, 5.559732, 14.434025], [3.479816, 6.836528, 13.502861], [3.475961, 4.271685, 12.605169], [5.704869, 5.556652, 11.694025], [3.477648, 6.841678, 10.767084], [3.478038, 4.268477, 9.856698], [5.702678, 5.562076, 8.958622], [3.479895, 6.838905, 8.026256], [3.472956, 4.279331, 7.099071], [5.708928, 5.557936, 6.374527], [3.55613, 1.567553, 17.303994], [5.867133, 2.728716, 18.511869], [8.091346, 4.020716, 19.220136], [3.64307, 1.43513, 20.164957], [5.862276, 2.728474, 21.091963], [8.092985, 4.012381, 22.002255], [5.573383, 0.665589, 0.476296], [7.801763, 1.943366, 1.377299], [10.022766, 3.242948, 2.306092], [5.575398, 0.654304, 3.247113], [7.797368, 1.936452, 3.946934], [10.095562, 3.111887, 5.154488], [5.705046, 2.980648, 16.081415], [10.166594, 8.121692, 15.357897], [7.931307, 1.700232, 14.433661], [5.707632, 2.97779, 13.502822], [10.160488, 8.130704, 12.605142], [7.932812, 1.6976, 11.694459], [5.705682, 2.98303, 10.767655], [5.706864, 0.408603, 9.856819], [7.931556, 1.702108, 8.9612], [5.707578, 2.981394, 8.028327], [5.70289, 0.41776, 7.10428], [7.933264, 1.702235, 6.381107], [5.785631, 5.425936, 17.304434], [8.092971, 6.584402, 18.512092], [10.3183, 7.880798, 19.206748], [5.869451, 5.295278, 20.163174], [8.093613, 6.592975, 21.091682], [10.323459, 7.870476, 22.004141], [7.79769, 4.527453, 0.464722], [10.032777, 5.807918, 1.376309], [12.250615, 7.105407, 2.298339], [7.802514, 4.51509, 3.25573], [10.039541, 5.818492, 3.945468], [12.32074, 6.97509, 5.150896], [7.934569, 6.842003, 16.081953], [7.938119, 4.262323, 15.359165], [10.159236, 5.559217, 14.433508], [7.93572, 6.836674, 13.50314], [7.932034, 4.271385, 12.606126], [10.160641, 5.556618, 11.694232], [7.933745, 6.841614, 10.767872], [7.934218, 4.268053, 9.857027], [10.160262, 5.561954, 8.959849], [7.935115, 6.838505, 8.029623], [7.929492, 4.277528, 7.104605], [10.158227, 5.558315, 6.378741]]}}, {"cell": "Σ3(111) tilt boundary with one Re", "site": "in place of one Mo, 0.0 Å from site 5, with like sites only 2.73 Å apart, 14 neighbours at 2.71–3.15 Å and the next at 4.33", "energy_from_the_grain_eV": -0.07, "k_mesh": [5, 5, 2], "energy_eV": -482784.74579426955, "stress_GPa": [[2.289, -0.0117, 0.0092], [-0.0117, 2.2819, -0.0653], [0.0092, -0.0653, 1.1101]], "total_site_moment_bohr_magnetons": 0.0, "start_made_by": "relaxation in the learned potential PET-OMat", "start_angstrom": {"symbols": ["Mo", "Mo", "Mo", "Mo", "Mo", "Mo", "Mo", "Mo", "Mo", "Mo", "Mo", "Mo", "Mo", "Mo", "Mo", "Mo", "Mo", "Mo", "Mo", "Mo", "Mo", "Mo", "Mo", "Mo", "Mo", "Mo", "Mo", "Mo", "Mo", "Mo", "Mo", "Mo", "Mo", "Mo", "Mo", "Mo", "Mo", "Mo", "Mo", "Mo", "Mo", "Mo", "Mo", "Mo", "Mo", "Mo", "Mo", "Mo", "Mo", "Mo", "Mo", "Mo", "Mo", "Mo", "Re", "Mo", "Mo", "Mo", "Mo", "Mo", "Mo", "Mo", "Mo", "Mo", "Mo", "Mo", "Mo", "Mo", "Mo", "Mo", "Mo", "Mo", "Mo", "Mo", "Mo", "Mo", "Mo", "Mo", "Mo", "Mo", "Mo", "Mo", "Mo", "Mo", "Mo", "Mo", "Mo", "Mo", "Mo", "Mo", "Mo", "Mo", "Mo", "Mo", "Mo", "Mo"], "cell": [[8.912657, 0.0, 0.0], [4.456328, 7.718587, 0.0], [-1.931076, 0.771859, 22.430559]], "positions": [[-0.89872, 1.566778, 17.306924], [1.410948, 2.727838, 18.514652], [3.633184, 4.021912, 19.2184], [-0.816113, 1.436573, 20.166545], [1.411013, 2.729477, 21.096219], [3.637469, 4.010341, 21.995193], [1.112471, 0.668775, 0.469074], [3.345887, 1.947925, 1.373375], [5.565803, 3.242049, 2.29763], [1.116402, 0.661489, 3.242867], [3.34339, 1.952501, 3.951937], [5.637175, 3.113719, 5.154481], [1.249124, 2.981541, 16.082984], [5.710222, 8.121071, 15.35929], [3.475151, 1.699491, 14.43423], [1.251959, 2.976338, 13.504015], [5.705171, 8.129263, 12.606217], [3.477403, 1.696122, 11.695475], [1.250831, 2.980812, 10.769178], [1.251314, 0.406556, 9.858067], [3.476237, 1.701093, 8.96037], [1.252534, 2.977904, 8.031686], [1.246658, 0.415807, 7.10531], [3.477712, 1.697712, 6.383499], [1.328901, 5.424365, 17.307651], [3.638371, 6.587019, 18.510078], [5.862108, 7.882687, 19.218099], [1.412973, 5.297268, 20.166854], [3.632969, 6.592617, 21.086565], [5.867296, 7.872869, 21.995012], [3.340293, 4.527458, 0.469109], [5.572561, 5.80775, 1.368486], [7.796216, 7.104797, 2.297373], [3.343028, 4.518173, 3.24352], [5.567293, 5.814577, 3.946823], [7.865422, 6.97322, 5.154099], [3.477135, 6.841877, 16.079935], [3.482291, 4.262441, 15.359744], [5.703724, 5.558486, 14.43503], [3.480165, 6.835659, 13.502648], [3.477053, 4.270185, 12.606316], [5.705742, 5.555292, 11.695455], [3.478903, 6.840115, 10.768587], [3.479711, 4.266354, 9.858066], [5.70442, 5.560486, 8.959449], [3.480631, 6.83726, 8.030232], [3.475578, 4.276017, 7.105199], [5.706189, 5.557202, 6.379942], [3.55657, 1.56733, 17.299169], [5.866298, 2.728228, 18.514901], [8.089765, 4.022548, 19.228026], [3.641004, 1.436052, 20.164934], [5.85449, 2.729276, 21.096506], [8.093809, 4.012773, 22.000478], [5.568175, 0.668735, 0.48013], [7.798843, 1.948095, 1.373372], [10.022452, 3.243893, 2.309304], [5.572707, 0.659029, 3.245036], [7.791459, 1.952368, 3.952185], [10.09448, 3.111716, 5.1602], [5.705208, 2.981269, 16.083206], [10.166962, 8.121054, 15.358866], [7.931507, 1.699939, 14.434522], [5.708221, 2.976387, 13.503906], [10.161418, 8.129398, 12.606049], [7.933824, 1.696314, 11.695566], [5.707132, 2.980824, 10.76896], [5.707646, 0.406891, 9.857778], [7.932662, 1.701135, 8.960289], [5.708986, 2.978094, 8.030437], [5.702889, 0.416323, 7.10453], [7.935559, 1.697895, 6.383158], [5.786587, 5.424315, 17.307532], [8.094675, 6.586861, 18.514798], [10.317239, 7.88266, 19.217601], [5.867253, 5.297265, 20.166779], [8.089266, 6.600092, 21.096448], [10.320677, 7.872515, 21.994954], [7.797163, 4.52769, 0.469311], [10.028588, 5.809787, 1.373045], [12.247799, 7.104954, 2.296985], [7.802525, 4.518025, 3.243945], [10.023793, 5.819065, 3.952505], [12.321917, 6.973055, 5.154071], [7.933775, 6.841758, 16.083397], [7.93867, 4.261943, 15.360212], [10.159567, 5.558476, 14.434898], [7.936528, 6.8357, 13.50388], [7.933396, 4.270201, 12.606348], [10.161828, 5.55526, 11.69562], [7.935273, 6.840047, 10.768828], [7.935646, 4.266365, 9.858052], [10.160824, 5.560275, 8.960155], [7.937159, 6.837085, 8.030339], [7.930001, 4.27618, 7.10496], [10.162809, 5.55478, 6.382835]]}, "relaxed_by_dft_angstrom": {"symbols": ["Mo", "Mo", "Mo", "Mo", "Mo", "Mo", "Mo", "Mo", "Mo", "Mo", "Mo", "Mo", "Mo", "Mo", "Mo", "Mo", "Mo", "Mo", "Mo", "Mo", "Mo", "Mo", "Mo", "Mo", "Mo", "Mo", "Mo", "Mo", "Mo", "Mo", "Mo", "Mo", "Mo", "Mo", "Mo", "Mo", "Mo", "Mo", "Mo", "Mo", "Mo", "Mo", "Mo", "Mo", "Mo", "Mo", "Mo", "Mo", "Mo", "Mo", "Mo", "Mo", "Mo", "Mo", "Re", "Mo", "Mo", "Mo", "Mo", "Mo", "Mo", "Mo", "Mo", "Mo", "Mo", "Mo", "Mo", "Mo", "Mo", "Mo", "Mo", "Mo", "Mo", "Mo", "Mo", "Mo", "Mo", "Mo", "Mo", "Mo", "Mo", "Mo", "Mo", "Mo", "Mo", "Mo", "Mo", "Mo", "Mo", "Mo", "Mo", "Mo", "Mo", "Mo", "Mo", "Mo"], "cell": [[8.912657, 0.0, 0.0], [4.456328, 7.718587, 0.0], [-1.931076, 0.771859, 22.430559]], "positions": [[-0.898909, 1.568667, 17.306101], [1.408975, 2.726932, 18.514704], [3.632964, 4.021349, 19.217862], [-0.815484, 1.43292, 20.166673], [1.411453, 2.728717, 21.095671], [3.637977, 4.004195, 21.997368], [1.112556, 0.66903, 0.469843], [3.349213, 1.945502, 1.373543], [5.566543, 3.240121, 2.296648], [1.116773, 0.660026, 3.242566], [3.344178, 1.950276, 3.953426], [5.637021, 3.112468, 5.153872], [1.250264, 2.98109, 16.08365], [5.71018, 8.120974, 15.35956], [3.475294, 1.699866, 14.43409], [1.252144, 2.977119, 13.504101], [5.704517, 8.130011, 12.606303], [3.477169, 1.696819, 11.695578], [1.250228, 2.982099, 10.769169], [1.250571, 0.407863, 9.858057], [3.47595, 1.70193, 8.960975], [1.251874, 2.979467, 8.030908], [1.245592, 0.415943, 7.104056], [3.47666, 1.699, 6.385658], [1.32773, 5.425004, 17.3062], [3.638171, 6.585608, 18.510769], [5.861834, 7.881556, 19.216996], [1.415387, 5.296935, 20.166867], [3.632729, 6.592586, 21.087691], [5.872306, 7.874889, 21.997434], [3.340068, 4.527292, 0.469424], [5.573152, 5.806666, 1.367246], [7.7978, 7.104359, 2.29659], [3.343037, 4.515568, 3.24314], [5.568589, 5.811854, 3.946026], [7.866528, 6.974469, 5.154127], [3.477659, 6.841267, 16.080998], [3.482646, 4.262652, 15.359837], [5.704146, 5.558789, 14.435242], [3.480353, 6.836291, 13.503226], [3.476634, 4.271275, 12.606382], [5.705392, 5.556234, 11.695662], [3.478348, 6.841277, 10.768431], [3.478985, 4.267509, 9.858093], [5.704106, 5.561216, 8.959554], [3.479687, 6.838888, 8.029696], [3.475168, 4.27741, 7.103852], [5.706148, 5.557855, 6.380017], [3.556464, 1.567768, 17.298722], [5.868592, 2.727818, 18.515034], [8.089731, 4.021639, 19.233974], [3.641454, 1.435156, 20.162225], [5.854672, 2.728265, 21.095702], [8.094322, 4.011898, 22.003559], [5.568477, 0.669566, 0.471441], [7.796341, 1.945834, 1.37346], [10.022916, 3.243353, 2.311033], [5.572992, 0.657221, 3.239875], [7.793163, 1.949678, 3.952959], [10.094528, 3.112888, 5.161148], [5.705171, 2.980565, 16.084177], [10.1677, 8.121068, 15.359431], [7.931597, 1.700712, 14.434772], [5.708362, 2.97713, 13.504264], [10.161216, 8.13015, 12.606117], [7.933429, 1.696931, 11.695832], [5.706354, 2.982211, 10.768767], [5.707085, 0.407968, 9.857867], [7.932117, 1.702126, 8.961022], [5.708161, 2.979301, 8.03], [5.702192, 0.417648, 7.102215], [7.935695, 1.699189, 6.384733], [5.786417, 5.425412, 17.306073], [8.094326, 6.582937, 18.514824], [10.316628, 7.881649, 19.215653], [5.86586, 5.297199, 20.167242], [8.089768, 6.600383, 21.09575], [10.316886, 7.87458, 21.997364], [7.797708, 4.527234, 0.469055], [10.028822, 5.812131, 1.373486], [12.247893, 7.104516, 2.296052], [7.802875, 4.515902, 3.244186], [10.025746, 5.816331, 3.953024], [12.320662, 6.974284, 5.153604], [7.934402, 6.841913, 16.084267], [7.938863, 4.261881, 15.361124], [10.159186, 5.558935, 14.434936], [7.936571, 6.836301, 13.504208], [7.932807, 4.271091, 12.606371], [10.161551, 5.556274, 11.695879], [7.934524, 6.841367, 10.76875], [7.934919, 4.267457, 9.858058], [10.160191, 5.561229, 8.960898], [7.936541, 6.8389, 8.029912], [7.92878, 4.277341, 7.10372], [10.162257, 5.556016, 6.384246]]}}, {"cell": "clean Σ5(310) tilt boundary", "k_mesh": [4, 3, 2], "energy_eV": -536478.7036538422, "stress_GPa": [[3.341, 0.0, -0.0], [0.0, 1.9473, -0.0], [-0.0, -0.0, 0.4191]], "total_site_moment_bohr_magnetons": 0.0, "start_made_by": "relaxation in the learned potential PET-OMat", "start_angstrom": {"symbols": ["Mo", "Mo", "Mo", "Mo", "Mo", "Mo", "Mo", "Mo", "Mo", "Mo", "Mo", "Mo", "Mo", "Mo", "Mo", "Mo", "Mo", "Mo", "Mo", "Mo", "Mo", "Mo", "Mo", "Mo", "Mo", "Mo", "Mo", "Mo", "Mo", "Mo", "Mo", "Mo", "Mo", "Mo", "Mo", "Mo", "Mo", "Mo", "Mo", "Mo", "Mo", "Mo", "Mo", "Mo", "Mo", "Mo", "Mo", "Mo", "Mo", "Mo", "Mo", "Mo", "Mo", "Mo", "Mo", "Mo", "Mo", "Mo", "Mo", "Mo", "Mo", "Mo", "Mo", "Mo", "Mo", "Mo", "Mo", "Mo", "Mo", "Mo", "Mo", "Mo", "Mo", "Mo", "Mo", "Mo", "Mo", "Mo", "Mo", "Mo", "Mo", "Mo", "Mo", "Mo", "Mo", "Mo", "Mo", "Mo", "Mo", "Mo", "Mo", "Mo", "Mo", "Mo", "Mo", "Mo", "Mo", "Mo", "Mo", "Mo", "Mo", "Mo", "Mo", "Mo", "Mo", "Mo", "Mo", "Mo"], "cell": [[9.4533, 0.0, 0.0], [0.0, 9.964653, 0.0], [0.0, 0.0, 18.447028]], "positions": [[1.595761, 3.231498, 14.533209], [3.253524, 1.236072, 15.439747], [3.229547, 4.246029, 16.446156], [1.664673, 2.236497, 17.459469], [0.089123, 0.262707, 18.42249], [3.229547, 3.235501, 0.988775], [1.677974, 1.263132, 1.995184], [1.595761, 4.250032, 2.901722], [3.5426, 2.213315, 4.105708], [1.96705, 0.285889, 13.329222], [2.338338, 3.231498, 12.125236], [0.680576, 1.236072, 11.218698], [3.855652, 4.246029, 10.212289], [2.269427, 2.236497, 9.198976], [0.693877, 0.262707, 8.235955], [3.855652, 3.235501, 7.222642], [2.256126, 1.263132, 6.216233], [2.338338, 4.250032, 5.309695], [3.171311, 8.213825, 14.533209], [4.829074, 6.218399, 15.439747], [4.805097, 9.228356, 16.446156], [3.240223, 7.218823, 17.459469], [1.664673, 5.245033, 18.42249], [4.805097, 8.217828, 0.988775], [3.253524, 6.245458, 1.995184], [3.171311, 9.232358, 2.901722], [5.11815, 7.195641, 4.105708], [3.5426, 5.268216, 13.329222], [3.913888, 8.213825, 12.125236], [2.256126, 6.218399, 11.218698], [5.431202, 9.228356, 10.212289], [3.844977, 7.218823, 9.198976], [2.269427, 5.245033, 8.235955], [5.431202, 8.217828, 7.222642], [3.831676, 6.245458, 6.216233], [3.913888, 9.232358, 5.309695], [4.746861, 3.231498, 14.533209], [6.404624, 1.236072, 15.439747], [6.380647, 4.246029, 16.446156], [4.815773, 2.236497, 17.459469], [3.240223, 0.262707, 18.42249], [6.380647, 3.235501, 0.988775], [4.829074, 1.263132, 1.995184], [4.746861, 4.250032, 2.901722], [6.6937, 2.213315, 4.105708], [5.11815, 0.285889, 13.329222], [5.489438, 3.231498, 12.125236], [3.831676, 1.236072, 11.218698], [7.006752, 4.246029, 10.212289], [5.420527, 2.236497, 9.198976], [3.844977, 0.262707, 8.235955], [7.006752, 3.235501, 7.222642], [5.407226, 1.263132, 6.216233], [5.489438, 4.250032, 5.309695], [6.322411, 8.213825, 14.533209], [7.980174, 6.218399, 15.439747], [7.956197, 9.228356, 16.446156], [6.391323, 7.218823, 17.459469], [4.815773, 5.245033, 18.42249], [7.956197, 8.217828, 0.988775], [6.404624, 6.245458, 1.995184], [6.322411, 9.232358, 2.901722], [8.26925, 7.195641, 4.105708], [6.6937, 5.268216, 13.329222], [7.064988, 8.213825, 12.125236], [5.407226, 6.218399, 11.218698], [8.582302, 9.228356, 10.212289], [6.996077, 7.218823, 9.198976], [5.420527, 5.245033, 8.235955], [8.582302, 8.217828, 7.222642], [6.982776, 6.245458, 6.216233], [7.064988, 9.232358, 5.309695], [7.897961, 3.231498, 14.533209], [0.102424, 1.236072, 15.439747], [0.078447, 4.246029, 16.446156], [7.966873, 2.236497, 17.459469], [6.391323, 0.262707, 18.42249], [0.078447, 3.235501, 0.988775], [7.980174, 1.263132, 1.995184], [7.897961, 4.250032, 2.901722], [0.3915, 2.213315, 4.105708], [8.26925, 0.285889, 13.329222], [8.640538, 3.231498, 12.125236], [6.982776, 1.236072, 11.218698], [0.704552, 4.246029, 10.212289], [8.571627, 2.236497, 9.198976], [6.996077, 0.262707, 8.235955], [0.704552, 3.235501, 7.222642], [8.558326, 1.263132, 6.216233], [8.640538, 4.250032, 5.309695], [0.020211, 8.213825, 14.533209], [1.677974, 6.218399, 15.439747], [1.653997, 9.228356, 16.446156], [0.089123, 7.218823, 17.459469], [7.966873, 5.245033, 18.42249], [1.653997, 8.217828, 0.988775], [0.102424, 6.245458, 1.995184], [0.020211, 9.232358, 2.901722], [1.96705, 7.195641, 4.105708], [0.3915, 5.268216, 13.329222], [0.762788, 8.213825, 12.125236], [8.558326, 6.218399, 11.218698], [2.280102, 9.228356, 10.212289], [0.693877, 7.218823, 9.198976], [8.571627, 5.245033, 8.235955], [2.280102, 8.217828, 7.222642], [0.680576, 6.245458, 6.216233], [0.762788, 9.232358, 5.309695]]}, "relaxed_by_dft_angstrom": {"symbols": ["Mo", "Mo", "Mo", "Mo", "Mo", "Mo", "Mo", "Mo", "Mo", "Mo", "Mo", "Mo", "Mo", "Mo", "Mo", "Mo", "Mo", "Mo", "Mo", "Mo", "Mo", "Mo", "Mo", "Mo", "Mo", "Mo", "Mo", "Mo", "Mo", "Mo", "Mo", "Mo", "Mo", "Mo", "Mo", "Mo", "Mo", "Mo", "Mo", "Mo", "Mo", "Mo", "Mo", "Mo", "Mo", "Mo", "Mo", "Mo", "Mo", "Mo", "Mo", "Mo", "Mo", "Mo", "Mo", "Mo", "Mo", "Mo", "Mo", "Mo", "Mo", "Mo", "Mo", "Mo", "Mo", "Mo", "Mo", "Mo", "Mo", "Mo", "Mo", "Mo", "Mo", "Mo", "Mo", "Mo", "Mo", "Mo", "Mo", "Mo", "Mo", "Mo", "Mo", "Mo", "Mo", "Mo", "Mo", "Mo", "Mo", "Mo", "Mo", "Mo", "Mo", "Mo", "Mo", "Mo", "Mo", "Mo", "Mo", "Mo", "Mo", "Mo", "Mo", "Mo", "Mo", "Mo", "Mo", "Mo"], "cell": [[9.4533, 0.0, 0.0], [0.0, 9.964653, 0.0], [0.0, 0.0, 18.447028]], "positions": [[1.545399, 3.231397, 14.525687], [3.215386, 1.236383, 15.444027], [3.210681, 4.246553, 16.451432], [1.638104, 2.239576, 17.453276], [0.062554, 0.259628, 18.428683], [3.210681, 3.234977, 0.983498], [1.639836, 1.262821, 1.990903], [1.545399, 4.250133, 2.909244], [3.5426, 2.216938, 4.105708], [1.96705, 0.282266, 13.329222], [2.388701, 3.231397, 12.132758], [0.718713, 1.236383, 11.214417], [3.874518, 4.246553, 10.207012], [2.295996, 2.239576, 9.205169], [0.720446, 0.259628, 8.229762], [3.874518, 3.234977, 7.227918], [2.294263, 1.262821, 6.220513], [2.388701, 4.250133, 5.302173], [3.120949, 8.213724, 14.525687], [4.790936, 6.218709, 15.444027], [4.786231, 9.22888, 16.451432], [3.213654, 7.221902, 17.453276], [1.638104, 5.241955, 18.428683], [4.786231, 8.217304, 0.983498], [3.215386, 6.245147, 1.990903], [3.120949, 9.23246, 2.909244], [5.11815, 7.199264, 4.105708], [3.5426, 5.264593, 13.329222], [3.964251, 8.213724, 12.132758], [2.294263, 6.218709, 11.214417], [5.450068, 9.22888, 10.207012], [3.871546, 7.221902, 9.205169], [2.295996, 5.241955, 8.229762], [5.450068, 8.217304, 7.227918], [3.869813, 6.245147, 6.220513], [3.964251, 9.23246, 5.302173], [4.696499, 3.231397, 14.525687], [6.366486, 1.236383, 15.444027], [6.361781, 4.246553, 16.451432], [4.789204, 2.239576, 17.453276], [3.213654, 0.259628, 18.428683], [6.361781, 3.234977, 0.983498], [4.790936, 1.262821, 1.990903], [4.696499, 4.250133, 2.909244], [6.6937, 2.216938, 4.105708], [5.11815, 0.282266, 13.329222], [5.539801, 3.231397, 12.132758], [3.869813, 1.236383, 11.214417], [7.025618, 4.246553, 10.207012], [5.447096, 2.239576, 9.205169], [3.871546, 0.259628, 8.229762], [7.025618, 3.234977, 7.227918], [5.445363, 1.262821, 6.220513], [5.539801, 4.250133, 5.302173], [6.272049, 8.213724, 14.525687], [7.942036, 6.218709, 15.444027], [7.937331, 9.22888, 16.451432], [6.364754, 7.221902, 17.453276], [4.789204, 5.241955, 18.428683], [7.937331, 8.217304, 0.983498], [6.366486, 6.245147, 1.990903], [6.272049, 9.23246, 2.909244], [8.26925, 7.199264, 4.105708], [6.6937, 5.264593, 13.329222], [7.115351, 8.213724, 12.132758], [5.445363, 6.218709, 11.214417], [8.601168, 9.22888, 10.207012], [7.022646, 7.221902, 9.205169], [5.447096, 5.241955, 8.229762], [8.601168, 8.217304, 7.227918], [7.020913, 6.245147, 6.220513], [7.115351, 9.23246, 5.302173], [7.847599, 3.231397, 14.525687], [0.064286, 1.236383, 15.444027], [0.059581, 4.246553, 16.451432], [7.940304, 2.239576, 17.453276], [6.364754, 0.259628, 18.428683], [0.059581, 3.234977, 0.983498], [7.942036, 1.262821, 1.990903], [7.847599, 4.250133, 2.909244], [0.3915, 2.216938, 4.105708], [8.26925, 0.282266, 13.329222], [8.690901, 3.231397, 12.132758], [7.020913, 1.236383, 11.214417], [0.723418, 4.246553, 10.207012], [8.598196, 2.239576, 9.205169], [7.022646, 0.259628, 8.229762], [0.723418, 3.234977, 7.227918], [8.596463, 1.262821, 6.220513], [8.690901, 4.250133, 5.302173], [-0.030151, 8.213724, 14.525687], [1.639836, 6.218709, 15.444027], [1.635131, 9.22888, 16.451432], [0.062554, 7.221902, 17.453276], [7.940304, 5.241955, 18.428683], [1.635131, 8.217304, 0.983498], [0.064286, 6.245147, 1.990903], [-0.030151, 9.23246, 2.909244], [1.96705, 7.199264, 4.105708], [0.3915, 5.264593, 13.329222], [0.813151, 8.213724, 12.132758], [8.596463, 6.218709, 11.214417], [2.298968, 9.22888, 10.207012], [0.720446, 7.221902, 9.205169], [8.598196, 5.241955, 8.229762], [2.298968, 8.217304, 7.227918], [0.718713, 6.245147, 6.220513], [0.813151, 9.23246, 5.302173]]}}, {"cell": "Σ5(310) tilt boundary with one Re", "site": "in place of one Mo, 0.1 Å from site 2, with like sites only 2.54 Å apart, 13 neighbours at 2.54–3.38 Å and the next at 4.03", "energy_from_the_grain_eV": -0.175, "k_mesh": [4, 3, 2], "energy_eV": -542392.058572692, "stress_GPa": [[3.5052, 0.0239, 0.0482], [0.0239, 2.1047, -0.0605], [0.0482, -0.0605, 0.512]], "total_site_moment_bohr_magnetons": 0.0, "start_made_by": "relaxation in the learned potential PET-OMat", "start_angstrom": {"symbols": ["Mo", "Mo", "Mo", "Mo", "Mo", "Mo", "Mo", "Mo", "Mo", "Mo", "Mo", "Mo", "Mo", "Mo", "Mo", "Mo", "Mo", "Mo", "Mo", "Mo", "Mo", "Mo", "Mo", "Mo", "Mo", "Mo", "Mo", "Mo", "Mo", "Mo", "Mo", "Mo", "Mo", "Mo", "Mo", "Mo", "Mo", "Mo", "Mo", "Mo", "Mo", "Mo", "Mo", "Mo", "Mo", "Mo", "Mo", "Mo", "Mo", "Mo", "Mo", "Mo", "Mo", "Mo", "Mo", "Mo", "Mo", "Mo", "Mo", "Mo", "Mo", "Re", "Mo", "Mo", "Mo", "Mo", "Mo", "Mo", "Mo", "Mo", "Mo", "Mo", "Mo", "Mo", "Mo", "Mo", "Mo", "Mo", "Mo", "Mo", "Mo", "Mo", "Mo", "Mo", "Mo", "Mo", "Mo", "Mo", "Mo", "Mo", "Mo", "Mo", "Mo", "Mo", "Mo", "Mo", "Mo", "Mo", "Mo", "Mo", "Mo", "Mo", "Mo", "Mo", "Mo", "Mo", "Mo", "Mo"], "cell": [[9.4533, 0.0, 0.0], [0.0, 9.964653, 0.0], [0.0, 0.0, 18.447028]], "positions": [[1.54793, 3.232829, 14.532223], [3.218237, 1.235875, 15.452652], [3.214225, 4.245569, 16.458024], [1.643118, 2.238778, 17.462253], [0.069334, 0.259388, 18.435909], [3.210731, 3.239518, 0.989864], [1.651918, 1.261458, 2.002655], [1.547065, 4.253142, 2.915114], [3.542629, 2.22086, 4.11071], [1.968481, 0.28509, 13.337001], [2.387027, 3.235738, 12.138747], [0.717075, 1.24185, 11.221193], [3.873163, 4.252091, 10.212872], [2.293214, 2.245042, 9.212128], [0.717304, 0.26414, 8.235986], [3.870685, 3.243184, 7.234161], [2.289313, 1.268565, 6.229113], [2.385779, 4.255908, 5.308772], [3.122842, 8.215224, 14.529537], [4.792727, 6.218376, 15.450548], [4.790403, 9.228457, 16.460053], [3.215442, 7.219457, 17.45485], [1.642653, 5.239293, 18.435977], [4.78782, 8.214629, 0.984424], [3.218502, 6.246992, 1.997576], [3.140892, 9.230118, 2.912473], [5.124242, 7.214401, 4.103081], [3.544934, 5.265762, 13.335302], [3.963259, 8.217985, 12.137661], [2.293547, 6.224169, 11.221039], [5.448811, 9.233675, 10.212291], [3.869257, 7.227187, 9.209082], [2.293717, 5.248027, 8.235617], [5.449097, 8.225411, 7.229494], [3.868642, 6.252222, 6.222739], [3.957422, 9.245676, 5.311354], [4.699576, 3.231427, 14.534101], [6.369008, 1.235951, 15.45239], [6.365103, 4.245773, 16.459947], [4.79371, 2.23692, 17.468148], [3.220965, 0.25999, 18.438439], [6.363706, 3.233866, 0.992959], [4.811716, 1.246205, 2.018356], [4.699212, 4.25046, 2.912919], [6.689648, 2.196614, 4.108403], [5.119947, 0.284511, 13.337273], [5.538553, 3.236122, 12.139945], [3.868315, 1.242016, 11.222337], [7.024127, 4.252074, 10.212738], [5.444586, 2.246082, 9.214474], [3.868395, 0.265811, 8.23886], [7.022595, 3.241555, 7.233654], [5.439076, 1.272649, 6.240611], [5.539052, 4.254283, 5.305327], [6.274444, 8.215229, 14.531374], [7.944207, 6.218292, 15.450319], [7.942444, 9.228042, 16.460394], [6.368839, 7.220912, 17.458787], [4.793189, 5.241582, 18.435265], [7.941511, 8.217848, 0.990592], [6.368783, 6.248498, 1.999237], [6.308344, 9.22145, 2.875438], [8.269728, 7.198009, 4.11142], [6.695184, 5.266925, 13.336338], [7.114097, 8.217907, 12.13783], [5.444704, 6.224213, 11.220076], [8.599573, 9.233432, 10.212015], [7.020449, 7.227492, 9.208394], [5.44514, 5.249055, 8.234133], [8.597318, 8.222609, 7.230552], [7.017714, 6.25384, 6.221615], [7.099812, 9.251149, 5.28715], [7.849602, 3.232162, 14.532463], [0.066765, 1.236157, 15.451702], [0.062739, 4.245068, 16.458173], [7.944958, 2.238746, 17.463417], [6.371064, 0.26019, 18.430083], [0.063728, 3.237828, 0.990815], [7.951837, 1.261722, 2.001204], [7.846498, 4.248337, 2.915662], [0.390058, 2.218817, 4.109655], [8.270287, 0.285218, 13.337365], [8.689328, 3.236041, 12.1389], [7.019407, 1.24176, 11.220804], [0.721847, 4.251915, 10.212665], [8.595882, 2.244404, 9.211335], [7.020803, 0.263764, 8.233948], [0.720269, 3.240199, 7.233455], [8.589675, 1.264296, 6.226546], [8.686423, 4.251488, 5.307058], [-0.028609, 8.21576, 14.528352], [1.641264, 6.218853, 15.453381], [1.639814, 9.229553, 16.458555], [0.070394, 7.21913, 17.452652], [7.944969, 5.242877, 18.435829], [1.639157, 8.217977, 0.990447], [0.066447, 6.247532, 1.996562], [-0.025419, 9.23233, 2.914527], [1.9688, 7.2044, 4.110807], [0.392842, 5.266765, 13.335627], [0.811768, 8.218086, 12.137042], [8.595458, 6.224216, 11.219874], [2.297486, 9.233597, 10.212272], [0.717299, 7.226634, 9.209131], [8.596044, 5.247581, 8.234372], [2.297008, 8.223067, 7.23172], [0.716061, 6.249827, 6.224199], [0.807606, 9.237634, 5.307246]]}, "relaxed_by_dft_angstrom": {"symbols": ["Mo", "Mo", "Mo", "Mo", "Mo", "Mo", "Mo", "Mo", "Mo", "Mo", "Mo", "Mo", "Mo", "Mo", "Mo", "Mo", "Mo", "Mo", "Mo", "Mo", "Mo", "Mo", "Mo", "Mo", "Mo", "Mo", "Mo", "Mo", "Mo", "Mo", "Mo", "Mo", "Mo", "Mo", "Mo", "Mo", "Mo", "Mo", "Mo", "Mo", "Mo", "Mo", "Mo", "Mo", "Mo", "Mo", "Mo", "Mo", "Mo", "Mo", "Mo", "Mo", "Mo", "Mo", "Mo", "Mo", "Mo", "Mo", "Mo", "Mo", "Mo", "Re", "Mo", "Mo", "Mo", "Mo", "Mo", "Mo", "Mo", "Mo", "Mo", "Mo", "Mo", "Mo", "Mo", "Mo", "Mo", "Mo", "Mo", "Mo", "Mo", "Mo", "Mo", "Mo", "Mo", "Mo", "Mo", "Mo", "Mo", "Mo", "Mo", "Mo", "Mo", "Mo", "Mo", "Mo", "Mo", "Mo", "Mo", "Mo", "Mo", "Mo", "Mo", "Mo", "Mo", "Mo", "Mo", "Mo"], "cell": [[9.4533, 0.0, 0.0], [0.0, 9.964653, 0.0], [0.0, 0.0, 18.447028]], "positions": [[1.545059, 3.234846, 14.531136], [3.219775, 1.236544, 15.453859], [3.211158, 4.244872, 16.455829], [1.63986, 2.239223, 17.461779], [0.066411, 0.26012, 18.43709], [3.207489, 3.239495, 0.990143], [1.653207, 1.258523, 2.002071], [1.545779, 4.250636, 2.918904], [3.539042, 2.218915, 4.111733], [1.968329, 0.287833, 13.336947], [2.390638, 3.236833, 12.140477], [0.716921, 1.241931, 11.219637], [3.875796, 4.252671, 10.213344], [2.296057, 2.246199, 9.212461], [0.720356, 0.265735, 8.233847], [3.87421, 3.244746, 7.234078], [2.288342, 1.270557, 6.229453], [2.385876, 4.254352, 5.309043], [3.119842, 8.215404, 14.527948], [4.793277, 6.218333, 15.451474], [4.787168, 9.227766, 16.457065], [3.212079, 7.218636, 17.454952], [1.639631, 5.239316, 18.437922], [4.787098, 8.21321, 0.984295], [3.2203, 6.245528, 1.995364], [3.141867, 9.223953, 2.912661], [5.125467, 7.213253, 4.100791], [3.54443, 5.268092, 13.33505], [3.965351, 8.221128, 12.138995], [2.292754, 6.224866, 11.221113], [5.451465, 9.234116, 10.213642], [3.87265, 7.228416, 9.208842], [2.296177, 5.250508, 8.235445], [5.452231, 8.226023, 7.228914], [3.866923, 6.253559, 6.22227], [3.965672, 9.249416, 5.305039], [4.697201, 3.232158, 14.533032], [6.370909, 1.236676, 15.455065], [6.362071, 4.24593, 16.458129], [4.789905, 2.236402, 17.468041], [3.218593, 0.259857, 18.439738], [6.360684, 3.233835, 0.993727], [4.815804, 1.24068, 2.019109], [4.696422, 4.2478, 2.916042], [6.683559, 2.190563, 4.106665], [5.119832, 0.287094, 13.336445], [5.542283, 3.237895, 12.142385], [3.868028, 1.241774, 11.219979], [7.026829, 4.252994, 10.213734], [5.44798, 2.246789, 9.215772], [3.870651, 0.266956, 8.236561], [7.025105, 3.243631, 7.234191], [5.437588, 1.275477, 6.243503], [5.540572, 4.251222, 5.304168], [6.271232, 8.21614, 14.529892], [7.944983, 6.218372, 15.451355], [7.939654, 9.227256, 16.458986], [6.364684, 7.221097, 17.458947], [4.790247, 5.240751, 18.435887], [7.938062, 8.217466, 0.99374], [6.369652, 6.246524, 1.998186], [6.311828, 9.21443, 2.873409], [8.269185, 7.191398, 4.116666], [6.695878, 5.269547, 13.334066], [7.116284, 8.220324, 12.139744], [5.443904, 6.224397, 11.219446], [8.602111, 9.234212, 10.213415], [7.023237, 7.228569, 9.209147], [5.44748, 5.250521, 8.233537], [8.601542, 8.225521, 7.230265], [7.015429, 6.253925, 6.224779], [7.101145, 9.249133, 5.284317], [7.847, 3.233365, 14.531338], [0.06866, 1.236921, 15.453488], [0.059601, 4.244474, 16.456136], [7.941813, 2.239062, 17.462233], [6.36766, 0.260586, 18.434048], [0.06084, 3.236916, 0.992544], [7.952423, 1.259119, 1.998335], [7.845225, 4.241119, 2.919446], [0.38676, 2.215207, 4.109431], [8.269503, 0.289543, 13.337801], [8.693142, 3.238052, 12.141413], [7.019184, 1.242186, 11.219107], [0.724872, 4.252877, 10.214512], [8.598941, 2.245179, 9.211967], [7.024436, 0.265401, 8.233381], [0.723149, 3.242468, 7.235101], [8.587337, 1.266605, 6.22749], [8.687274, 4.24956, 5.305614], [-0.032547, 8.217428, 14.525827], [1.642511, 6.218454, 15.455555], [1.63651, 9.228621, 16.455426], [0.066608, 7.219827, 17.453139], [7.942216, 5.244072, 18.437169], [1.636012, 8.216922, 0.990848], [0.067288, 6.244436, 1.994926], [-0.028851, 9.226291, 2.917197], [1.968901, 7.199319, 4.110493], [0.393079, 5.271111, 13.334897], [0.8136, 8.220558, 12.137481], [8.59504, 6.224837, 11.218941], [2.299689, 9.233952, 10.212354], [0.720441, 7.227701, 9.208244], [8.598433, 5.248449, 8.234161], [2.300961, 8.224587, 7.229449], [0.713922, 6.251505, 6.223592], [0.812896, 9.239227, 5.303361]]}}, {"cell": "Σ5(310) tilt boundary with one Re", "site": "in place of one Mo, 0.0 Å from site 3, 13 neighbours at 2.63–3.16 Å and the next at 4.02", "energy_from_the_grain_eV": -0.144, "k_mesh": [4, 3, 2], "energy_eV": -542392.0281928262, "stress_GPa": [[3.5839, -0.0183, 0.0187], [-0.0183, 2.1297, 0.1126], [0.0187, 0.1126, 0.4719]], "total_site_moment_bohr_magnetons": 0.0, "start_made_by": "relaxation in the learned potential PET-OMat", "start_angstrom": {"symbols": ["Mo", "Mo", "Mo", "Mo", "Mo", "Mo", "Mo", "Mo", "Mo", "Mo", "Mo", "Mo", "Mo", "Mo", "Mo", "Mo", "Mo", "Mo", "Mo", "Mo", "Mo", "Mo", "Mo", "Mo", "Mo", "Mo", "Mo", "Mo", "Mo", "Mo", "Mo", "Mo", "Mo", "Mo", "Mo", "Mo", "Mo", "Mo", "Mo", "Mo", "Mo", "Mo", "Re", "Mo", "Mo", "Mo", "Mo", "Mo", "Mo", "Mo", "Mo", "Mo", "Mo", "Mo", "Mo", "Mo", "Mo", "Mo", "Mo", "Mo", "Mo", "Mo", "Mo", "Mo", "Mo", "Mo", "Mo", "Mo", "Mo", "Mo", "Mo", "Mo", "Mo", "Mo", "Mo", "Mo", "Mo", "Mo", "Mo", "Mo", "Mo", "Mo", "Mo", "Mo", "Mo", "Mo", "Mo", "Mo", "Mo", "Mo", "Mo", "Mo", "Mo", "Mo", "Mo", "Mo", "Mo", "Mo", "Mo", "Mo", "Mo", "Mo", "Mo", "Mo", "Mo", "Mo", "Mo", "Mo"], "cell": [[9.4533, 0.0, 0.0], [0.0, 9.964653, 0.0], [0.0, 0.0, 18.447028]], "positions": [[1.548685, 3.237709, 14.531852], [3.216237, 1.242369, 15.452502], [3.21372, 4.255713, 16.459443], [1.640642, 2.24753, 17.458613], [0.068804, 0.267245, 18.435802], [3.207265, 3.251305, 0.985272], [1.647596, 1.273058, 1.993999], [1.547784, 4.254098, 2.91325], [3.55826, 2.190707, 4.104817], [1.969378, 0.285427, 13.335072], [2.389719, 3.23192, 12.139158], [0.718589, 1.236719, 11.219718], [3.875551, 4.243893, 10.211849], [2.296081, 2.236769, 9.210123], [0.720407, 0.256615, 8.23613], [3.874155, 3.229913, 7.229356], [2.293517, 1.257458, 6.22548], [2.390007, 4.24543, 5.304795], [3.124377, 8.220175, 14.532811], [4.792061, 6.225459, 15.451298], [4.789014, 9.237148, 16.459067], [3.215808, 7.233242, 17.463225], [1.639588, 5.254653, 18.434881], [4.786301, 8.231749, 0.991934], [3.221899, 6.25532, 2.002718], [3.129786, 9.254878, 2.919153], [5.119943, 7.200268, 4.111027], [3.544746, 5.267328, 13.336304], [3.965618, 8.213717, 12.139835], [2.294434, 6.218322, 11.219782], [5.451019, 9.226933, 10.213921], [3.871928, 7.21814, 9.212164], [2.296838, 5.237371, 8.234569], [5.450435, 8.211894, 7.236435], [3.871649, 6.238248, 6.227338], [3.955693, 9.220315, 5.318898], [4.699442, 3.237671, 14.533793], [6.367144, 1.242902, 15.450752], [6.364622, 4.254932, 16.460159], [4.792151, 2.248241, 17.459604], [3.219557, 0.27037, 18.435914], [6.36321, 3.245314, 0.988022], [4.791317, 1.278895, 1.971265], [4.699414, 4.241723, 2.909155], [6.681484, 2.206841, 4.104449], [5.120172, 0.285517, 13.33617], [5.540693, 3.231802, 12.139767], [3.869694, 1.236594, 11.220389], [7.026526, 4.244112, 10.211892], [5.447227, 2.236681, 9.210436], [3.871776, 0.256469, 8.237888], [7.025162, 3.230388, 7.230247], [5.443207, 1.256054, 6.226373], [5.539587, 4.245368, 5.303045], [6.275194, 8.220043, 14.53256], [7.94322, 6.22521, 15.449713], [7.941053, 9.23545, 16.456761], [6.367239, 7.231645, 17.462281], [4.79246, 5.253116, 18.43683], [7.936797, 8.228858, 0.994554], [6.369557, 6.256039, 2.001096], [6.255618, 9.256211, 2.917732], [8.271062, 7.200751, 4.112087], [6.695176, 5.267624, 13.336241], [7.116665, 8.213869, 12.139603], [5.445502, 6.218272, 11.219558], [8.601966, 9.227246, 10.212973], [7.023318, 7.218449, 9.21144], [5.44793, 5.237188, 8.234627], [8.600393, 8.213039, 7.233977], [7.02247, 6.240346, 6.225503], [7.110443, 9.227142, 5.307339], [7.849929, 3.237887, 14.53169], [0.065324, 1.242987, 15.449651], [0.062425, 4.255525, 16.458227], [7.943254, 2.248297, 17.458459], [6.373633, 0.266065, 18.428522], [0.05944, 3.2439, 0.989639], [7.939512, 1.272006, 1.990823], [7.847168, 4.253568, 2.913729], [0.392407, 2.217446, 4.109373], [8.271478, 0.285381, 13.334988], [8.691641, 3.231703, 12.138829], [7.020777, 1.236589, 11.21985], [0.724311, 4.244271, 10.211984], [8.598381, 2.236766, 9.209544], [7.023328, 0.256193, 8.235901], [0.723701, 3.23086, 7.230662], [8.594652, 1.257899, 6.222554], [8.690269, 4.246487, 5.30716], [-0.025804, 8.219907, 14.5342], [1.641389, 6.22479, 15.449426], [1.635891, 9.234913, 16.456225], [0.064893, 7.229277, 17.461938], [7.94497, 5.254698, 18.434701], [1.636769, 8.228979, 0.994141], [0.068275, 6.254585, 1.998992], [-0.032881, 9.24317, 2.916923], [1.96991, 7.202606, 4.111439], [0.393283, 5.267458, 13.335933], [0.814517, 8.214093, 12.139436], [8.596556, 6.218527, 11.219342], [2.299698, 9.226971, 10.213657], [0.720454, 7.218364, 9.211187], [8.598956, 5.238051, 8.234733], [2.297292, 8.211469, 7.23626], [0.721566, 6.239718, 6.224753], [0.810412, 9.227989, 5.310475]]}, "relaxed_by_dft_angstrom": {"symbols": ["Mo", "Mo", "Mo", "Mo", "Mo", "Mo", "Mo", "Mo", "Mo", "Mo", "Mo", "Mo", "Mo", "Mo", "Mo", "Mo", "Mo", "Mo", "Mo", "Mo", "Mo", "Mo", "Mo", "Mo", "Mo", "Mo", "Mo", "Mo", "Mo", "Mo", "Mo", "Mo", "Mo", "Mo", "Mo", "Mo", "Mo", "Mo", "Mo", "Mo", "Mo", "Mo", "Re", "Mo", "Mo", "Mo", "Mo", "Mo", "Mo", "Mo", "Mo", "Mo", "Mo", "Mo", "Mo", "Mo", "Mo", "Mo", "Mo", "Mo", "Mo", "Mo", "Mo", "Mo", "Mo", "Mo", "Mo", "Mo", "Mo", "Mo", "Mo", "Mo", "Mo", "Mo", "Mo", "Mo", "Mo", "Mo", "Mo", "Mo", "Mo", "Mo", "Mo", "Mo", "Mo", "Mo", "Mo", "Mo", "Mo", "Mo", "Mo", "Mo", "Mo", "Mo", "Mo", "Mo", "Mo", "Mo", "Mo", "Mo", "Mo", "Mo", "Mo", "Mo", "Mo", "Mo", "Mo", "Mo"], "cell": [[9.4533, 0.0, 0.0], [0.0, 9.964653, 0.0], [0.0, 0.0, 18.447028]], "positions": [[1.545799, 3.239487, 14.530253], [3.21666, 1.243705, 15.453745], [3.210697, 4.256444, 16.45818], [1.637353, 2.24947, 17.457664], [0.066648, 0.268684, 18.435624], [3.205686, 3.251912, 0.985918], [1.65285, 1.272785, 1.992704], [1.54772, 4.25211, 2.915916], [3.56871, 2.174588, 4.104556], [1.969122, 0.288527, 13.334049], [2.392373, 3.23377, 12.140896], [0.717576, 1.23636, 11.218851], [3.877819, 4.244116, 10.212643], [2.298157, 2.236989, 9.211172], [0.722457, 0.256624, 8.236383], [3.876244, 3.23041, 7.229088], [2.292407, 1.256165, 6.227892], [2.392443, 4.240006, 5.29989], [3.122161, 8.221445, 14.531371], [4.79385, 6.226548, 15.452137], [4.786484, 9.237628, 16.456624], [3.211904, 7.234264, 17.462719], [1.637399, 5.255619, 18.436703], [4.785545, 8.235937, 0.992906], [3.222756, 6.254049, 2.001615], [3.130731, 9.251721, 2.92297], [5.118312, 7.200943, 4.108821], [3.543245, 5.270637, 13.335677], [3.968294, 8.215055, 12.141725], [2.293201, 6.217515, 11.218604], [5.45313, 9.227141, 10.215769], [3.874213, 7.217748, 9.212884], [2.299012, 5.238169, 8.232518], [5.452372, 8.212189, 7.23752], [3.869541, 6.237309, 6.226448], [3.956342, 9.219135, 5.323353], [4.696606, 3.238921, 14.532173], [6.367874, 1.244245, 15.451944], [6.361608, 4.254881, 16.458902], [4.789695, 2.249642, 17.459492], [3.217424, 0.273043, 18.437933], [6.360533, 3.243186, 0.989657], [4.79759, 1.281912, 1.959414], [4.697143, 4.233672, 2.910041], [6.677283, 2.19957, 4.10043], [5.119162, 0.287897, 13.335046], [5.54355, 3.233938, 12.141255], [3.868657, 1.236514, 11.219974], [7.028664, 4.243936, 10.212859], [5.449407, 2.237254, 9.211543], [3.8735, 0.256422, 8.239366], [7.028564, 3.231664, 7.230976], [5.442107, 1.256395, 6.232076], [5.54109, 4.242936, 5.302756], [6.273381, 8.2217, 14.530837], [7.944878, 6.22643, 15.450238], [7.938663, 9.236, 16.455239], [6.363562, 7.232563, 17.461844], [4.789353, 5.256579, 18.438265], [7.934513, 8.229958, 0.996308], [6.3703, 6.254702, 2.000617], [6.249519, 9.25772, 2.923036], [8.273007, 7.197988, 4.11425], [6.69354, 5.270335, 13.335382], [7.11939, 8.214523, 12.141069], [5.444687, 6.217498, 11.218019], [8.604078, 9.227133, 10.214329], [7.025477, 7.218459, 9.211661], [5.449947, 5.237508, 8.233289], [8.602865, 8.213253, 7.234136], [7.019898, 6.23985, 6.225542], [7.108073, 9.225933, 5.305798], [7.847208, 3.239809, 14.530237], [0.066312, 1.244272, 15.449529], [0.059341, 4.256317, 16.456911], [7.940438, 2.249539, 17.457648], [6.370352, 0.267049, 18.429464], [0.056516, 3.2437, 0.989579], [7.942062, 1.270743, 1.98791], [7.846447, 4.249076, 2.916612], [0.396229, 2.213914, 4.109292], [8.270525, 0.286854, 13.333304], [8.694711, 3.23365, 12.140639], [7.019821, 1.236137, 11.219168], [0.726541, 4.243894, 10.212418], [8.600917, 2.237089, 9.210249], [7.0261, 0.25645, 8.236124], [0.727243, 3.230577, 7.229412], [8.593332, 1.258334, 6.223198], [8.693022, 4.242909, 5.303856], [-0.028093, 8.221921, 14.533615], [1.642948, 6.225486, 15.450795], [1.632995, 9.235246, 16.454169], [0.061422, 7.230658, 17.461954], [7.943239, 5.256947, 18.435958], [1.636553, 8.229778, 0.994909], [0.068952, 6.253199, 1.997867], [-0.032964, 9.2397, 2.919241], [1.96812, 7.202512, 4.112621], [0.392158, 5.270873, 13.335297], [0.817234, 8.215293, 12.141934], [8.5956, 6.217344, 11.217158], [2.301148, 9.226782, 10.215255], [0.723231, 7.218015, 9.211331], [8.601705, 5.238331, 8.232379], [2.299777, 8.211574, 7.235681], [0.719009, 6.238504, 6.224565], [0.808807, 9.226967, 5.310369]]}}, {"cell": "Σ5(310) tilt boundary with one Re", "site": "in place of one Mo, 0.0 Å from site 4, 14 neighbours at 2.64–3.31 Å and the next at 4.32", "energy_from_the_grain_eV": -0.045, "k_mesh": [4, 3, 2], "energy_eV": -542391.9287810385, "stress_GPa": [[3.5254, 0.0111, 0.0087], [0.0111, 2.095, 0.035], [0.0087, 0.035, 0.5042]], "total_site_moment_bohr_magnetons": 0.0, "start_made_by": "relaxation in the learned potential PET-OMat", "start_angstrom": {"symbols": ["Mo", "Mo", "Mo", "Mo", "Mo", "Mo", "Mo", "Mo", "Mo", "Mo", "Mo", "Mo", "Mo", "Mo", "Mo", "Mo", "Mo", "Mo", "Mo", "Mo", "Re", "Mo", "Mo", "Mo", "Mo", "Mo", "Mo", "Mo", "Mo", "Mo", "Mo", "Mo", "Mo", "Mo", "Mo", "Mo", "Mo", "Mo", "Mo", "Mo", "Mo", "Mo", "Mo", "Mo", "Mo", "Mo", "Mo", "Mo", "Mo", "Mo", "Mo", "Mo", "Mo", "Mo", "Mo", "Mo", "Mo", "Mo", "Mo", "Mo", "Mo", "Mo", "Mo", "Mo", "Mo", "Mo", "Mo", "Mo", "Mo", "Mo", "Mo", "Mo", "Mo", "Mo", "Mo", "Mo", "Mo", "Mo", "Mo", "Mo", "Mo", "Mo", "Mo", "Mo", "Mo", "Mo", "Mo", "Mo", "Mo", "Mo", "Mo", "Mo", "Mo", "Mo", "Mo", "Mo", "Mo", "Mo", "Mo", "Mo", "Mo", "Mo", "Mo", "Mo", "Mo", "Mo", "Mo", "Mo"], "cell": [[9.4533, 0.0, 0.0], [0.0, 9.964653, 0.0], [0.0, 0.0, 18.447028]], "positions": [[1.547139, 3.237254, 14.529312], [3.219022, 1.2325, 15.45385], [3.212877, 4.247516, 16.457873], [1.640833, 2.238904, 17.458584], [0.063138, 0.260654, 18.434099], [3.212261, 3.235101, 0.988765], [1.641567, 1.265325, 1.999809], [1.546983, 4.253535, 2.914725], [3.544371, 2.219154, 4.110947], [1.970812, 0.286517, 13.339371], [2.388561, 3.235585, 12.138744], [0.719391, 1.240999, 11.220937], [3.875138, 4.250051, 10.213229], [2.29591, 2.242933, 9.210686], [0.720895, 0.262454, 8.235602], [3.874625, 3.23771, 7.233082], [2.29491, 1.265039, 6.226496], [2.389299, 4.252352, 5.307815], [3.130599, 8.219486, 14.53526], [4.794515, 6.223595, 15.4518], [4.78123, 9.224986, 16.462438], [3.217371, 7.224799, 17.458457], [1.638826, 5.239695, 18.434892], [4.787299, 8.221202, 0.982131], [3.217466, 6.248477, 1.993237], [3.124403, 9.234274, 2.911286], [5.119121, 7.202284, 4.107219], [3.544877, 5.272621, 13.33857], [3.962946, 8.217667, 12.141003], [2.293566, 6.224247, 11.221107], [5.450241, 9.232932, 10.211117], [3.871794, 7.225216, 9.211301], [2.296542, 5.245094, 8.235781], [5.450092, 8.219859, 7.231845], [3.870714, 6.247766, 6.225511], [3.964784, 9.235053, 5.306413], [4.698465, 3.232132, 14.532752], [6.364984, 1.232182, 15.453205], [6.363937, 4.246684, 16.457612], [4.79188, 2.233976, 17.458452], [3.213079, 0.261608, 18.435759], [6.363726, 3.234766, 0.988735], [4.79262, 1.264872, 1.996023], [4.697807, 4.253021, 2.912413], [6.69523, 2.219472, 4.111439], [5.120234, 0.287234, 13.333405], [5.538805, 3.236815, 12.13906], [3.871362, 1.240337, 11.221764], [7.026129, 4.250312, 10.212921], [5.447279, 2.243201, 9.210737], [3.87179, 0.262695, 8.235801], [7.025694, 3.237752, 7.232903], [5.445576, 1.265179, 6.226595], [5.539836, 4.252803, 5.306971], [6.280035, 8.2128, 14.535679], [7.945507, 6.21975, 15.452291], [7.933357, 9.229358, 16.458444], [6.367301, 7.223255, 17.459321], [4.791375, 5.241022, 18.432], [7.938519, 8.219018, 0.988088], [6.367647, 6.248462, 1.993665], [6.274494, 9.235218, 2.910411], [8.270571, 7.201296, 4.110713], [6.695219, 5.272817, 13.336171], [7.11327, 8.220479, 12.136964], [5.444851, 6.224354, 11.220264], [8.601655, 9.233201, 10.211912], [7.022887, 7.224906, 9.210509], [5.447423, 5.245086, 8.235416], [8.601184, 8.219882, 7.232339], [7.021289, 6.247522, 6.22563], [7.115664, 9.234869, 5.305919], [7.850597, 3.237186, 14.530457], [0.064779, 1.237806, 15.450025], [0.061897, 4.246915, 16.45852], [7.942089, 2.238405, 17.459707], [6.366507, 0.260469, 18.43548], [0.061069, 3.237253, 0.989916], [7.945861, 1.265781, 2.001229], [7.84821, 4.253587, 2.914877], [0.393145, 2.218571, 4.110355], [8.268021, 0.286096, 13.337159], [8.690162, 3.234873, 12.137962], [7.020364, 1.241522, 11.220193], [0.724306, 4.250279, 10.213025], [8.598485, 2.24293, 9.210711], [7.023046, 0.262526, 8.235432], [0.723525, 3.237467, 7.233467], [8.596796, 1.264915, 6.226396], [8.691334, 4.252744, 5.307673], [-0.026633, 8.21728, 14.531629], [1.643783, 6.222592, 15.449958], [1.636166, 9.230474, 16.459457], [0.06553, 7.222936, 17.458876], [7.94369, 5.239668, 18.435472], [1.636827, 8.218772, 0.988075], [0.065876, 6.24718, 1.996173], [-0.027744, 9.233768, 2.913388], [1.96942, 7.201276, 4.110185], [0.393058, 5.26749, 13.337639], [0.811681, 8.217851, 12.137446], [8.595568, 6.224215, 11.220725], [2.299533, 9.232617, 10.212944], [0.720627, 7.224887, 9.210678], [8.598673, 5.245141, 8.235651], [2.29923, 8.219898, 7.232683], [0.719456, 6.247499, 6.225859], [0.814027, 9.23478, 5.307123]]}, "relaxed_by_dft_angstrom": {"symbols": ["Mo", "Mo", "Mo", "Mo", "Mo", "Mo", "Mo", "Mo", "Mo", "Mo", "Mo", "Mo", "Mo", "Mo", "Mo", "Mo", "Mo", "Mo", "Mo", "Mo", "Re", "Mo", "Mo", "Mo", "Mo", "Mo", "Mo", "Mo", "Mo", "Mo", "Mo", "Mo", "Mo", "Mo", "Mo", "Mo", "Mo", "Mo", "Mo", "Mo", "Mo", "Mo", "Mo", "Mo", "Mo", "Mo", "Mo", "Mo", "Mo", "Mo", "Mo", "Mo", "Mo", "Mo", "Mo", "Mo", "Mo", "Mo", "Mo", "Mo", "Mo", "Mo", "Mo", "Mo", "Mo", "Mo", "Mo", "Mo", "Mo", "Mo", "Mo", "Mo", "Mo", "Mo", "Mo", "Mo", "Mo", "Mo", "Mo", "Mo", "Mo", "Mo", "Mo", "Mo", "Mo", "Mo", "Mo", "Mo", "Mo", "Mo", "Mo", "Mo", "Mo", "Mo", "Mo", "Mo", "Mo", "Mo", "Mo", "Mo", "Mo", "Mo", "Mo", "Mo", "Mo", "Mo", "Mo", "Mo"], "cell": [[9.4533, 0.0, 0.0], [0.0, 9.964653, 0.0], [0.0, 0.0, 18.447028]], "positions": [[1.544665, 3.236488, 14.527732], [3.223661, 1.230669, 15.457932], [3.209639, 4.24696, 16.456292], [1.637483, 2.238863, 17.457665], [0.058638, 0.260998, 18.435421], [3.209276, 3.234136, 0.989572], [1.641988, 1.264142, 1.998286], [1.5444, 4.251617, 2.917674], [3.542403, 2.216974, 4.111182], [1.973443, 0.289574, 13.338113], [2.392427, 3.238481, 12.140817], [0.719545, 1.240706, 11.219685], [3.878175, 4.250347, 10.214172], [2.29919, 2.24359, 9.211448], [0.723653, 0.263493, 8.234854], [3.877867, 3.23883, 7.233041], [2.293679, 1.265235, 6.227468], [2.391657, 4.25111, 5.306417], [3.131456, 8.225378, 14.537599], [4.797031, 6.225496, 15.453962], [4.780745, 9.224634, 16.462107], [3.214267, 7.225841, 17.45608], [1.634468, 5.239449, 18.43564], [4.784726, 8.2208, 0.980616], [3.217703, 6.246851, 1.990563], [3.121495, 9.230519, 2.914164], [5.117003, 7.199473, 4.106399], [3.545028, 5.275363, 13.337423], [3.966966, 8.218487, 12.142612], [2.293306, 6.223606, 11.219508], [5.453713, 9.233371, 10.212343], [3.875118, 7.225771, 9.212436], [2.299198, 5.246144, 8.234827], [5.453099, 8.220846, 7.231777], [3.869386, 6.248359, 6.226656], [3.968019, 9.234002, 5.305169], [4.694981, 3.235242, 14.530374], [6.365883, 1.231969, 15.457115], [6.360574, 4.245743, 16.454532], [4.788419, 2.230756, 17.456761], [3.209196, 0.260314, 18.436044], [6.360966, 3.233661, 0.989092], [4.792868, 1.263064, 1.994395], [4.69448, 4.250161, 2.915404], [6.69304, 2.216217, 4.112003], [5.123064, 0.291313, 13.332057], [5.542656, 3.239179, 12.141082], [3.871459, 1.239346, 11.22086], [7.028788, 4.250462, 10.213522], [5.450501, 2.243974, 9.211857], [3.874667, 0.263488, 8.235522], [7.028936, 3.238636, 7.232669], [5.444488, 1.265874, 6.227715], [5.542722, 4.251569, 5.305174], [6.272478, 8.221238, 14.534029], [7.946695, 6.221883, 15.452492], [7.929998, 9.22874, 16.456898], [6.361441, 7.223988, 17.456864], [4.78743, 5.239406, 18.432359], [7.935921, 8.217949, 0.988549], [6.36785, 6.246679, 1.990985], [6.271598, 9.232373, 2.914257], [8.269106, 7.198354, 4.110827], [6.695162, 5.275767, 13.335702], [7.117891, 8.220281, 12.139989], [5.444965, 6.224128, 11.218915], [8.604989, 9.232629, 10.213239], [7.026459, 7.225579, 9.211572], [5.450379, 5.246186, 8.234523], [8.604606, 8.220818, 7.232486], [7.019924, 6.2484, 6.227051], [7.118042, 9.233684, 5.304323], [7.846492, 3.238675, 14.528158], [0.066924, 1.238387, 15.451777], [0.05833, 4.246955, 16.455205], [7.939417, 2.237702, 17.4579], [6.360526, 0.258827, 18.433965], [0.057996, 3.237194, 0.990519], [7.945702, 1.264414, 1.998626], [7.844556, 4.250021, 2.917333], [0.391138, 2.216718, 4.110619], [8.269943, 0.289592, 13.336825], [8.694497, 3.236202, 12.139759], [7.020429, 1.240394, 11.219699], [0.726817, 4.250746, 10.213397], [8.601362, 2.243299, 9.211558], [7.025583, 0.263384, 8.235219], [0.726691, 3.238358, 7.232959], [8.595592, 1.265264, 6.226976], [8.693482, 4.251714, 5.305917], [-0.027968, 8.218562, 14.531191], [1.64664, 6.223174, 15.450603], [1.63386, 9.230247, 16.458787], [0.062055, 7.2218, 17.458339], [7.939424, 5.239262, 18.434999], [1.633987, 8.218436, 0.988965], [0.065822, 6.245641, 1.995061], [-0.031474, 9.231331, 2.91697], [1.968889, 7.197891, 4.110346], [0.393355, 5.269986, 13.336706], [0.815098, 8.219531, 12.140027], [8.596361, 6.223561, 11.21958], [2.302168, 9.232671, 10.214587], [0.723983, 7.225465, 9.211], [8.601407, 5.245856, 8.234964], [2.302437, 8.220891, 7.232423], [0.718163, 6.24781, 6.226894], [0.816936, 9.233204, 5.305376]]}}, {"cell": "clean Σ5(210) tilt boundary", "k_mesh": [4, 5, 2], "energy_eV": -417259.3642981963, "stress_GPa": [[2.1112, -0.0, -0.0], [-0.0, 2.8849, 0.6803], [-0.0, 0.6803, 0.0646]], "total_site_moment_bohr_magnetons": 0.0, "start_made_by": "relaxation in the learned potential PET-OMat", "start_angstrom": {"symbols": ["Mo", "Mo", "Mo", "Mo", "Mo", "Mo", "Mo", "Mo", "Mo", "Mo", "Mo", "Mo", "Mo", "Mo", "Mo", "Mo", "Mo", "Mo", "Mo", "Mo", "Mo", "Mo", "Mo", "Mo", "Mo", "Mo", "Mo", "Mo", "Mo", "Mo", "Mo", "Mo", "Mo", "Mo", "Mo", "Mo", "Mo", "Mo", "Mo", "Mo", "Mo", "Mo", "Mo", "Mo", "Mo", "Mo", "Mo", "Mo", "Mo", "Mo", "Mo", "Mo", "Mo", "Mo", "Mo", "Mo", "Mo", "Mo", "Mo", "Mo", "Mo", "Mo", "Mo", "Mo", "Mo", "Mo", "Mo", "Mo", "Mo", "Mo", "Mo", "Mo", "Mo", "Mo", "Mo", "Mo", "Mo", "Mo", "Mo", "Mo", "Mo", "Mo", "Mo", "Mo"], "cell": [[9.4533, 0.0, 0.0], [0.0, 7.046074, -0.0], [0.0, -3.053299, 20.233088]], "positions": [[2.997783, 3.640136, 15.778866], [1.420515, 1.489416, 16.31053], [2.972782, -0.55738, 17.06934], [1.408091, 4.330616, 17.81642], [2.986838, 2.212335, 18.487894], [1.411616, 0.116367, 19.184777], [2.984653, -1.9943, 19.892651], [1.409103, 5.977842, 0.371061], [2.987166, 3.867176, 1.078935], [1.411288, 1.771207, 1.775817], [2.983641, -0.347074, 2.447291], [1.397232, 4.540922, 3.194372], [2.996065, 2.494126, 3.953182], [1.422233, 0.343406, 4.484846], [1.345103, -1.209489, 15.034734], [1.476311, 3.193314, 13.77445], [9.368434, 0.974636, 13.608447], [1.586668, -1.137845, 12.573951], [9.403434, 3.758377, 11.776877], [1.529087, 1.619054, 11.233586], [9.423526, -0.430827, 10.546249], [1.545776, 4.414369, 9.717463], [9.406837, 2.364488, 9.030125], [1.525684, 0.225165, 8.486834], [0.011118, 5.121387, 7.689761], [1.490684, 3.008906, 6.655264], [9.354061, 0.790228, 6.489261], [2.920653, 5.193031, 5.228978], [6.148883, 3.640136, 15.778866], [4.571615, 1.489416, 16.31053], [6.123882, -0.55738, 17.06934], [4.559191, 4.330616, 17.81642], [6.137938, 2.212335, 18.487894], [4.562716, 0.116367, 19.184777], [6.135753, -1.9943, 19.892651], [4.560203, 5.977842, 0.371061], [6.138266, 3.867176, 1.078935], [4.562388, 1.771207, 1.775817], [6.134741, -0.347074, 2.447291], [4.548332, 4.540922, 3.194372], [6.147165, 2.494126, 3.953182], [4.573333, 0.343406, 4.484846], [4.496203, -1.209489, 15.034734], [4.627411, 3.193314, 13.77445], [3.066234, 0.974636, 13.608447], [4.737768, -1.137845, 12.573951], [3.101234, 3.758377, 11.776877], [4.680187, 1.619054, 11.233586], [3.121326, -0.430827, 10.546249], [4.696876, 4.414369, 9.717463], [3.104637, 2.364488, 9.030125], [4.676784, 0.225165, 8.486834], [3.162218, 5.121387, 7.689761], [4.641784, 3.008906, 6.655264], [3.051861, 0.790228, 6.489261], [6.071753, 5.193031, 5.228978], [9.299983, 3.640136, 15.778866], [7.722715, 1.489416, 16.31053], [9.274982, -0.55738, 17.06934], [7.710291, 4.330616, 17.81642], [9.289038, 2.212335, 18.487894], [7.713816, 0.116367, 19.184777], [9.286853, -1.9943, 19.892651], [7.711303, 5.977842, 0.371061], [9.289366, 3.867176, 1.078935], [7.713488, 1.771207, 1.775817], [9.285841, -0.347074, 2.447291], [7.699432, 4.540922, 3.194372], [9.298265, 2.494126, 3.953182], [7.724433, 0.343406, 4.484846], [7.647303, -1.209489, 15.034734], [7.778511, 3.193314, 13.77445], [6.217334, 0.974636, 13.608447], [7.888868, -1.137845, 12.573951], [6.252334, 3.758377, 11.776877], [7.831287, 1.619054, 11.233586], [6.272426, -0.430827, 10.546249], [7.847976, 4.414369, 9.717463], [6.255737, 2.364488, 9.030125], [7.827884, 0.225165, 8.486834], [6.313318, 5.121387, 7.689761], [7.792884, 3.008906, 6.655264], [6.202961, 0.790228, 6.489261], [9.222853, 5.193031, 5.228978]]}, "relaxed_by_dft_angstrom": {"symbols": ["Mo", "Mo", "Mo", "Mo", "Mo", "Mo", "Mo", "Mo", "Mo", "Mo", "Mo", "Mo", "Mo", "Mo", "Mo", "Mo", "Mo", "Mo", "Mo", "Mo", "Mo", "Mo", "Mo", "Mo", "Mo", "Mo", "Mo", "Mo", "Mo", "Mo", "Mo", "Mo", "Mo", "Mo", "Mo", "Mo", "Mo", "Mo", "Mo", "Mo", "Mo", "Mo", "Mo", "Mo", "Mo", "Mo", "Mo", "Mo", "Mo", "Mo", "Mo", "Mo", "Mo", "Mo", "Mo", "Mo", "Mo", "Mo", "Mo", "Mo", "Mo", "Mo", "Mo", "Mo", "Mo", "Mo", "Mo", "Mo", "Mo", "Mo", "Mo", "Mo", "Mo", "Mo", "Mo", "Mo", "Mo", "Mo", "Mo", "Mo", "Mo", "Mo", "Mo", "Mo"], "cell": [[9.4533, 0.0, 0.0], [0.0, 7.046074, 0.0], [0.0, -3.053299, 20.233088]], "positions": [[2.954539, 3.603822, 15.80185], [1.395892, 1.450351, 16.31299], [2.915157, -0.58458, 17.067866], [1.364966, 4.325785, 17.814678], [2.950247, 2.198098, 18.488725], [1.375812, 0.106427, 19.184645], [2.944017, -1.994581, 19.902513], [1.368467, 5.978123, 0.361198], [2.951362, 3.877115, 1.079066], [1.374697, 1.785444, 1.774987], [2.940516, -0.342243, 2.449033], [1.339607, 4.568123, 3.195846], [2.971442, 2.533191, 3.950722], [1.378989, 0.37972, 4.461862], [1.226199, -1.214053, 15.004457], [1.498674, 3.257589, 13.785637], [9.393061, 1.011698, 13.588055], [1.709827, -1.13447, 12.574357], [9.481789, 3.753177, 11.771745], [1.596245, 1.622353, 11.228971], [9.508416, -0.436899, 10.548384], [1.630666, 4.420441, 9.715327], [9.473995, 2.361189, 9.034741], [1.604039, 0.230365, 8.491966], [0.134277, 5.118012, 7.689355], [1.515311, 2.971844, 6.675657], [9.376424, 0.725953, 6.478075], [2.801749, 5.197595, 5.259254], [6.105639, 3.603822, 15.80185], [4.546992, 1.450351, 16.31299], [6.066257, -0.58458, 17.067866], [4.516066, 4.325785, 17.814678], [6.101347, 2.198098, 18.488725], [4.526912, 0.106427, 19.184645], [6.095117, -1.994581, 19.902513], [4.519567, 5.978123, 0.361198], [6.102462, 3.877115, 1.079066], [4.525797, 1.785444, 1.774987], [6.091616, -0.342243, 2.449033], [4.490707, 4.568123, 3.195846], [6.122542, 2.533191, 3.950722], [4.530089, 0.37972, 4.461862], [4.377299, -1.214053, 15.004457], [4.649774, 3.257589, 13.785637], [3.090861, 1.011698, 13.588055], [4.860927, -1.13447, 12.574357], [3.179589, 3.753177, 11.771745], [4.747345, 1.622353, 11.228971], [3.206216, -0.436899, 10.548384], [4.781766, 4.420441, 9.715327], [3.171795, 2.361189, 9.034741], [4.755139, 0.230365, 8.491966], [3.285377, 5.118012, 7.689355], [4.666411, 2.971844, 6.675657], [3.074224, 0.725953, 6.478075], [5.952849, 5.197595, 5.259254], [9.256739, 3.603822, 15.80185], [7.698092, 1.450351, 16.31299], [9.217357, -0.58458, 17.067866], [7.667166, 4.325785, 17.814678], [9.252447, 2.198098, 18.488725], [7.678012, 0.106427, 19.184645], [9.246217, -1.994581, 19.902513], [7.670667, 5.978123, 0.361198], [9.253562, 3.877115, 1.079066], [7.676897, 1.785444, 1.774987], [9.242716, -0.342243, 2.449033], [7.641807, 4.568123, 3.195846], [9.273642, 2.533191, 3.950722], [7.681189, 0.37972, 4.461862], [7.528399, -1.214053, 15.004457], [7.800874, 3.257589, 13.785637], [6.241961, 1.011698, 13.588055], [8.012027, -1.13447, 12.574357], [6.330689, 3.753177, 11.771745], [7.898445, 1.622353, 11.228971], [6.357316, -0.436899, 10.548384], [7.932866, 4.420441, 9.715327], [6.322895, 2.361189, 9.034741], [7.906239, 0.230365, 8.491966], [6.436477, 5.118012, 7.689355], [7.817511, 2.971844, 6.675657], [6.225324, 0.725953, 6.478075], [9.103949, 5.197595, 5.259254]]}}, {"cell": "Σ5(210) tilt boundary with one Re", "site": "in place of one Mo, 0.1 Å from site 1, 12 neighbours at 2.52–3.14 Å and the next at 4.16", "energy_from_the_grain_eV": -0.517, "k_mesh": [4, 5, 2], "energy_eV": -423173.0611602784, "stress_GPa": [[2.3852, 0.0408, -0.0107], [0.0408, 2.8306, 0.398], [-0.0107, 0.398, 0.258]], "total_site_moment_bohr_magnetons": 0.0, "start_made_by": "relaxation in the learned potential PET-OMat", "start_angstrom": {"symbols": ["Mo", "Mo", "Mo", "Mo", "Mo", "Mo", "Mo", "Mo", "Mo", "Mo", "Mo", "Mo", "Mo", "Mo", "Mo", "Mo", "Mo", "Mo", "Mo", "Mo", "Mo", "Mo", "Mo", "Mo", "Mo", "Mo", "Re", "Mo", "Mo", "Mo", "Mo", "Mo", "Mo", "Mo", "Mo", "Mo", "Mo", "Mo", "Mo", "Mo", "Mo", "Mo", "Mo", "Mo", "Mo", "Mo", "Mo", "Mo", "Mo", "Mo", "Mo", "Mo", "Mo", "Mo", "Mo", "Mo", "Mo", "Mo", "Mo", "Mo", "Mo", "Mo", "Mo", "Mo", "Mo", "Mo", "Mo", "Mo", "Mo", "Mo", "Mo", "Mo", "Mo", "Mo", "Mo", "Mo", "Mo", "Mo", "Mo", "Mo", "Mo", "Mo", "Mo", "Mo"], "cell": [[9.4533, 0.0, 0.0], [0.0, 7.046074, 0.0], [0.0, -3.053299, 20.233088]], "positions": [[2.958449, 3.594494, 15.810295], [1.400345, 1.440251, 16.318635], [2.920947, -0.597511, 17.077021], [1.370968, 4.31307, 17.824079], [2.956299, 2.184149, 18.495408], [1.382065, 0.092928, 19.194399], [2.950402, -2.008907, 19.91006], [1.375368, 5.962016, 0.372686], [2.957308, 3.862332, 1.08661], [1.381283, 1.768202, 1.787011], [2.951099, -0.357791, 2.454271], [1.347889, 4.551213, 3.215251], [2.974677, 2.515941, 3.952875], [1.385483, 0.363307, 4.480985], [1.231987, -1.215473, 15.00856], [1.498766, 3.266636, 13.789122], [9.393348, 1.020591, 13.581915], [1.699394, -1.122424, 12.577579], [9.478011, 3.765362, 11.772012], [1.590711, 1.635352, 11.227346], [9.501884, -0.419513, 10.54859], [1.622511, 4.434811, 9.713082], [9.468166, 2.382097, 9.027131], [1.598114, 0.247026, 8.491039], [0.124695, 5.160648, 7.698856], [1.503543, 2.999422, 6.654181], [9.377715, 0.794328, 6.488161], [2.827605, 5.199035, 5.259817], [6.110544, 3.594413, 15.810601], [4.551455, 1.440801, 16.31771], [6.072732, -0.597592, 17.077207], [4.522302, 4.31316, 17.823553], [6.108311, 2.184049, 18.495776], [4.533906, 0.094251, 19.193232], [6.101902, -2.009244, 19.910187], [4.526655, 5.963788, 0.373017], [6.109616, 3.862367, 1.087855], [4.532899, 1.769058, 1.782293], [6.097672, -0.357323, 2.456208], [4.501264, 4.551413, 3.20524], [6.131942, 2.516962, 3.954954], [4.537285, 0.369013, 4.47765], [4.385393, -1.215339, 15.009953], [4.651297, 3.2672, 13.790406], [3.090706, 1.021001, 13.595127], [4.851674, -1.123257, 12.575522], [3.174906, 3.764493, 11.777215], [4.742829, 1.63446, 11.233877], [3.202401, -0.423903, 10.556555], [4.774844, 4.432773, 9.722671], [3.163921, 2.375864, 9.03886], [4.748837, 0.246391, 8.494457], [3.279568, 5.141252, 7.699228], [4.66232, 2.987173, 6.689833], [3.066513, 0.750672, 6.484127], [5.963395, 5.202288, 5.26469], [9.260948, 3.593338, 15.811223], [7.702465, 1.440217, 16.319041], [9.223357, -0.598208, 17.078995], [7.673501, 4.312991, 17.824427], [9.25883, 2.183693, 18.497433], [7.685165, 0.092783, 19.194917], [9.252814, -2.009399, 19.912372], [7.677771, 5.962042, 0.373673], [9.259582, 3.86276, 1.092629], [7.684069, 1.768222, 1.787671], [9.250786, -0.352884, 2.462543], [7.653166, 4.550992, 3.2195], [9.280088, 2.521153, 3.96341], [7.691136, 0.366258, 4.483357], [7.537759, -1.215227, 15.008251], [7.803322, 3.265569, 13.789239], [6.242765, 1.021, 13.594185], [8.003973, -1.123744, 12.576162], [6.327705, 3.764172, 11.776572], [7.89443, 1.635002, 11.226756], [6.349545, -0.423578, 10.556904], [7.927601, 4.433471, 9.710938], [6.321007, 2.375511, 9.037341], [7.899884, 0.245745, 8.489807], [6.418382, 5.141384, 7.702246], [7.819272, 2.99695, 6.604641], [6.231078, 0.751587, 6.48575], [9.124686, 5.224881, 5.262797]]}, "relaxed_by_dft_angstrom": {"symbols": ["Mo", "Mo", "Mo", "Mo", "Mo", "Mo", "Mo", "Mo", "Mo", "Mo", "Mo", "Mo", "Mo", "Mo", "Mo", "Mo", "Mo", "Mo", "Mo", "Mo", "Mo", "Mo", "Mo", "Mo", "Mo", "Mo", "Re", "Mo", "Mo", "Mo", "Mo", "Mo", "Mo", "Mo", "Mo", "Mo", "Mo", "Mo", "Mo", "Mo", "Mo", "Mo", "Mo", "Mo", "Mo", "Mo", "Mo", "Mo", "Mo", "Mo", "Mo", "Mo", "Mo", "Mo", "Mo", "Mo", "Mo", "Mo", "Mo", "Mo", "Mo", "Mo", "Mo", "Mo", "Mo", "Mo", "Mo", "Mo", "Mo", "Mo", "Mo", "Mo", "Mo", "Mo", "Mo", "Mo", "Mo", "Mo", "Mo", "Mo", "Mo", "Mo", "Mo", "Mo"], "cell": [[9.4533, 0.0, 0.0], [0.0, 7.046074, 0.0], [0.0, -3.053299, 20.233088]], "positions": [[2.953334, 3.575133, 15.821556], [1.388891, 1.419111, 16.315426], [2.896875, -0.61727, 17.078963], [1.351244, 4.292401, 17.829604], [2.935304, 2.161727, 18.499742], [1.359905, 0.070286, 19.192021], [2.925261, -2.032166, 19.912598], [1.352476, 5.935594, 0.375621], [2.932323, 3.837631, 1.087888], [1.357861, 1.737588, 1.785183], [2.928198, -0.380248, 2.459846], [1.328482, 4.521437, 3.213381], [2.947971, 2.480214, 3.946952], [1.368129, 0.323777, 4.499217], [1.203361, -1.237947, 15.003604], [1.527887, 3.261127, 13.794487], [9.406019, 1.030347, 13.577315], [1.726109, -1.093933, 12.579657], [9.511882, 3.80481, 11.784097], [1.630431, 1.667761, 11.229767], [9.536848, -0.383016, 10.556345], [1.667745, 4.467553, 9.720781], [9.502913, 2.429172, 9.030804], [1.621724, 0.281811, 8.493944], [0.171596, 5.20517, 7.720151], [1.497596, 3.036945, 6.704899], [9.383538, 0.875783, 6.493169], [2.802878, 5.176688, 5.256156], [6.106259, 3.576367, 15.824269], [4.539523, 1.421749, 16.316955], [6.049208, -0.615542, 17.076663], [4.503031, 4.29391, 17.830813], [6.086448, 2.160484, 18.501889], [4.512065, 0.072995, 19.193952], [6.075513, -2.033862, 19.911229], [4.503334, 5.93726, 0.378603], [6.083784, 3.835987, 1.093039], [4.507906, 1.742626, 1.783423], [6.074608, -0.380734, 2.466767], [4.485196, 4.525004, 3.2143], [6.102881, 2.479128, 3.954606], [4.51959, 0.337215, 4.489857], [4.357381, -1.236985, 15.003898], [4.680328, 3.264402, 13.795999], [3.10645, 1.028493, 13.587635], [4.87835, -1.096367, 12.57577], [3.210567, 3.804013, 11.788033], [4.779217, 1.667257, 11.235169], [3.237743, -0.388459, 10.553946], [4.816715, 4.464253, 9.72389], [3.200758, 2.417281, 9.039504], [4.778515, 0.277219, 8.497854], [3.326521, 5.182787, 7.692517], [4.677453, 3.025543, 6.696671], [3.060627, 0.797323, 6.492934], [5.92823, 5.201047, 5.283873], [9.255686, 3.573333, 15.823503], [7.691336, 1.420142, 16.319421], [9.199549, -0.616609, 17.079207], [7.654267, 4.29313, 17.832211], [9.236992, 2.159975, 18.503666], [7.661782, 0.069089, 19.198353], [9.228775, -2.032964, 19.91251], [7.653411, 5.936423, 0.380044], [9.232778, 3.835703, 1.097158], [7.656496, 1.737549, 1.790533], [9.228488, -0.379533, 2.465178], [7.6326, 4.519149, 3.233332], [9.253112, 2.47821, 3.950716], [7.678237, 0.316281, 4.498055], [7.509961, -1.235061, 15.003447], [7.828819, 3.260614, 13.796633], [6.25774, 1.030621, 13.575533], [8.027947, -1.097667, 12.574438], [6.359401, 3.801967, 11.787139], [7.930048, 1.66968, 11.227549], [6.382742, -0.386722, 10.55502], [7.969442, 4.468449, 9.718712], [6.354578, 2.412237, 9.033782], [7.935193, 0.288097, 8.489288], [6.475837, 5.176872, 7.707281], [7.81391, 3.053177, 6.278104], [6.245017, 0.79629, 6.496776], [9.122084, 5.218149, 5.26294]]}}, {"cell": "Σ5(210) tilt boundary with one Re", "site": "in place of one Mo, 0.1 Å from site 4, 12 neighbours at 2.52–3.18 Å and the next at 3.67", "energy_from_the_grain_eV": -0.325, "k_mesh": [4, 5, 2], "energy_eV": -423172.86928265676, "stress_GPa": [[2.382, 0.0317, 0.0093], [0.0317, 2.927, 0.5294], [0.0093, 0.5294, 0.098]], "total_site_moment_bohr_magnetons": 0.0, "start_made_by": "relaxation in the learned potential PET-OMat", "start_angstrom": {"symbols": ["Mo", "Mo", "Mo", "Mo", "Mo", "Mo", "Mo", "Mo", "Mo", "Mo", "Mo", "Mo", "Mo", "Mo", "Mo", "Mo", "Mo", "Mo", "Mo", "Mo", "Mo", "Mo", "Mo", "Mo", "Re", "Mo", "Mo", "Mo", "Mo", "Mo", "Mo", "Mo", "Mo", "Mo", "Mo", "Mo", "Mo", "Mo", "Mo", "Mo", "Mo", "Mo", "Mo", "Mo", "Mo", "Mo", "Mo", "Mo", "Mo", "Mo", "Mo", "Mo", "Mo", "Mo", "Mo", "Mo", "Mo", "Mo", "Mo", "Mo", "Mo", "Mo", "Mo", "Mo", "Mo", "Mo", "Mo", "Mo", "Mo", "Mo", "Mo", "Mo", "Mo", "Mo", "Mo", "Mo", "Mo", "Mo", "Mo", "Mo", "Mo", "Mo", "Mo", "Mo"], "cell": [[9.4533, 0.0, 0.0], [0.0, 7.046074, 0.0], [0.0, -3.053299, 20.233088]], "positions": [[2.985327, 3.590044, 15.814086], [1.428418, 1.436153, 16.319388], [2.967962, -0.600996, 17.080825], [1.407934, 4.307693, 17.825872], [2.990505, 2.180758, 18.497236], [1.415107, 0.08943, 19.193448], [2.985466, -2.01157, 19.913191], [1.409353, 5.957393, 0.372366], [2.989117, 3.860028, 1.084515], [1.414818, 1.764836, 1.78335], [2.981775, -0.356855, 2.454392], [1.388774, 4.549816, 3.208174], [3.001877, 2.515195, 3.951439], [1.406332, 0.36256, 4.481857], [1.323366, -1.222043, 15.01861], [1.485627, 3.267248, 13.794574], [9.366935, 1.020097, 13.581548], [1.602521, -1.117645, 12.578627], [9.4264, 3.769556, 11.78661], [1.536882, 1.642274, 11.229061], [9.43537, -0.406788, 10.566949], [1.557567, 4.438369, 9.731368], [9.41042, 2.39862, 9.02437], [1.541742, 0.246632, 8.489932], [0.017285, 5.161917, 7.783608], [1.463121, 3.016506, 6.721637], [9.353622, 0.742635, 6.490082], [2.916182, 5.198993, 5.236728], [6.137612, 3.590492, 15.814186], [4.57912, 1.436927, 16.318328], [6.1194, -0.600621, 17.079736], [4.559981, 4.308385, 17.824374], [6.14259, 2.179654, 18.497469], [4.567742, 0.089663, 19.19129], [6.136534, -2.014506, 19.909898], [4.561143, 5.958776, 0.368517], [6.14392, 3.858293, 1.087982], [4.563948, 1.764763, 1.779492], [6.134108, -0.360553, 2.458379], [4.541926, 4.550916, 3.192126], [6.154728, 2.509046, 3.943266], [4.563024, 0.371962, 4.479938], [4.476885, -1.223856, 15.018072], [4.63426, 3.266157, 13.792388], [3.06423, 1.016665, 13.588818], [4.74924, -1.116767, 12.577443], [3.127067, 3.769805, 11.788602], [4.685755, 1.639875, 11.231564], [3.132664, -0.418906, 10.544265], [4.708689, 4.438517, 9.716077], [3.115762, 2.386144, 9.042952], [4.698329, 0.241786, 8.488065], [3.151219, 5.1376, 7.683219], [4.644393, 3.009172, 6.732705], [3.058602, 0.746663, 6.489346], [6.008994, 5.207261, 5.264854], [9.288507, 3.588709, 15.813976], [7.730612, 1.436791, 16.319972], [9.270409, -0.60189, 17.083094], [7.710751, 4.308079, 17.82611], [9.292569, 2.178952, 18.4985], [7.71868, 0.087895, 19.195533], [9.288593, -2.015639, 19.913057], [7.712929, 5.956601, 0.372675], [9.291865, 3.857825, 1.09231], [7.717124, 1.760982, 1.783025], [9.284978, -0.363711, 2.467092], [7.69474, 4.545868, 3.221159], [9.305901, 2.513798, 3.95472], [7.711227, 0.341847, 4.47879], [7.631916, -1.220795, 15.019098], [7.785734, 3.269104, 13.796222], [6.214702, 1.01809, 13.590289], [7.898932, -1.120623, 12.578692], [6.266603, 3.769321, 11.79102], [7.837433, 1.643616, 11.234988], [6.280752, -0.412966, 10.556535], [7.855962, 4.43967, 9.741829], [6.263028, 2.391289, 9.036481], [7.851897, 0.257391, 8.505249], [6.370866, 5.150797, 7.714556], [7.795183, 3.068207, 6.250074], [6.22562, 0.772064, 6.48837], [9.212041, 5.208973, 5.317208]]}, "relaxed_by_dft_angstrom": {"symbols": ["Mo", "Mo", "Mo", "Mo", "Mo", "Mo", "Mo", "Mo", "Mo", "Mo", "Mo", "Mo", "Mo", "Mo", "Mo", "Mo", "Mo", "Mo", "Mo", "Mo", "Mo", "Mo", "Mo", "Mo", "Re", "Mo", "Mo", "Mo", "Mo", "Mo", "Mo", "Mo", "Mo", "Mo", "Mo", "Mo", "Mo", "Mo", "Mo", "Mo", "Mo", "Mo", "Mo", "Mo", "Mo", "Mo", "Mo", "Mo", "Mo", "Mo", "Mo", "Mo", "Mo", "Mo", "Mo", "Mo", "Mo", "Mo", "Mo", "Mo", "Mo", "Mo", "Mo", "Mo", "Mo", "Mo", "Mo", "Mo", "Mo", "Mo", "Mo", "Mo", "Mo", "Mo", "Mo", "Mo", "Mo", "Mo", "Mo", "Mo", "Mo", "Mo", "Mo", "Mo"], "cell": [[9.4533, 0.0, 0.0], [0.0, 7.046074, 0.0], [0.0, -3.053299, 20.233088]], "positions": [[2.954381, 3.584369, 15.818747], [1.390868, 1.426258, 16.314883], [2.90136, -0.607861, 17.079052], [1.353488, 4.300919, 17.825934], [2.93786, 2.172131, 18.498837], [1.363262, 0.081023, 19.1883], [2.929283, -2.020887, 19.911737], [1.354955, 5.948341, 0.371286], [2.936981, 3.850998, 1.087363], [1.360177, 1.754758, 1.77902], [2.93049, -0.365943, 2.458007], [1.330352, 4.537626, 3.205976], [2.957906, 2.502915, 3.949036], [1.374572, 0.348448, 4.480357], [1.212089, -1.232615, 15.007111], [1.523276, 3.252268, 13.794609], [9.404978, 1.017707, 13.577655], [1.723613, -1.106758, 12.58145], [9.506002, 3.789567, 11.788062], [1.626984, 1.65102, 11.227742], [9.53439, -0.393551, 10.563094], [1.663984, 4.447354, 9.737676], [9.503297, 2.417827, 9.03043], [1.61462, 0.241002, 8.490445], [0.119971, 5.177242, 7.769803], [1.480279, 3.0495, 6.73872], [9.399377, 0.791092, 6.490023], [2.800729, 5.193583, 5.261075], [6.107362, 3.585365, 15.821862], [4.540844, 1.427945, 16.315356], [6.053394, -0.606518, 17.076279], [4.504873, 4.302105, 17.826492], [6.088811, 2.17084, 18.501907], [4.514892, 0.082366, 19.190534], [6.078659, -2.023433, 19.911224], [4.506806, 5.947939, 0.374639], [6.08678, 3.847209, 1.091789], [4.509754, 1.758981, 1.78198], [6.080793, -0.370811, 2.46674], [4.486977, 4.541124, 3.214531], [6.107618, 2.489901, 3.951669], [4.522869, 0.35138, 4.480487], [4.361884, -1.232269, 15.003733], [4.677278, 3.252456, 13.79561], [3.104993, 1.019924, 13.597448], [4.874627, -1.108893, 12.575457], [3.210354, 3.7927, 11.796547], [4.77455, 1.655528, 11.235312], [3.229481, -0.402107, 10.548875], [4.810063, 4.451581, 9.721253], [3.200745, 2.406275, 9.045583], [4.776868, 0.259564, 8.495181], [3.299987, 5.159063, 7.694492], [4.671518, 3.018432, 6.710131], [3.084416, 0.779565, 6.501034], [5.937118, 5.206023, 5.282478], [9.257114, 3.583189, 15.81959], [7.691903, 1.42659, 16.319948], [9.203592, -0.607363, 17.07834], [7.65609, 4.301579, 17.828774], [9.239357, 2.170629, 18.501385], [7.664477, 0.078693, 19.196697], [9.23292, -2.02258, 19.909635], [7.656243, 5.947156, 0.375082], [9.237095, 3.846213, 1.092547], [7.660062, 1.747926, 1.785185], [9.231412, -0.371305, 2.460897], [7.637544, 4.528545, 3.223087], [9.25942, 2.489082, 3.947454], [7.680112, 0.313983, 4.485181], [7.514947, -1.231875, 15.006725], [7.823575, 3.250562, 13.798987], [6.257867, 1.019076, 13.577075], [8.021303, -1.11093, 12.574109], [6.350701, 3.791126, 11.794645], [7.925325, 1.660575, 11.228774], [6.379592, -0.39592, 10.551374], [7.96244, 4.455395, 9.727443], [6.348527, 2.409961, 9.034693], [7.932266, 0.279017, 8.497037], [6.480622, 5.171382, 7.702133], [7.800611, 3.07057, 6.231148], [6.238607, 0.789521, 6.489955], [9.143663, 5.213047, 5.284866]]}}, {"cell": "Σ5(210) tilt boundary with one Re", "site": "in place of one Mo, 0.1 Å from site 3, 12 neighbours at 2.51–3.21 Å and the next at 3.67", "energy_from_the_grain_eV": -0.281, "k_mesh": [4, 5, 2], "energy_eV": -423172.8240392263, "stress_GPa": [[2.3234, 0.0386, -0.08], [0.0386, 3.0219, 0.2671], [-0.08, 0.2671, 0.4432]], "total_site_moment_bohr_magnetons": 0.0, "start_made_by": "relaxation in the learned potential PET-OMat", "start_angstrom": {"symbols": ["Mo", "Mo", "Mo", "Mo", "Mo", "Mo", "Mo", "Mo", "Mo", "Mo", "Mo", "Mo", "Mo", "Mo", "Mo", "Mo", "Mo", "Mo", "Mo", "Mo", "Mo", "Mo", "Mo", "Mo", "Mo", "Mo", "Mo", "Mo", "Mo", "Mo", "Mo", "Mo", "Mo", "Mo", "Mo", "Mo", "Mo", "Mo", "Mo", "Mo", "Mo", "Mo", "Mo", "Mo", "Mo", "Mo", "Mo", "Mo", "Mo", "Mo", "Mo", "Mo", "Mo", "Mo", "Mo", "Re", "Mo", "Mo", "Mo", "Mo", "Mo", "Mo", "Mo", "Mo", "Mo", "Mo", "Mo", "Mo", "Mo", "Mo", "Mo", "Mo", "Mo", "Mo", "Mo", "Mo", "Mo", "Mo", "Mo", "Mo", "Mo", "Mo", "Mo", "Mo"], "cell": [[9.4533, 0.0, 0.0], [0.0, 7.046074, 0.0], [0.0, -3.053299, 20.233088]], "positions": [[2.967848, 3.592488, 15.810938], [1.410155, 1.439854, 16.319717], [2.938378, -0.599544, 17.080156], [1.385263, 4.310888, 17.826152], [2.97036, 2.182589, 18.495118], [1.396573, 0.091357, 19.197671], [2.965579, -2.013419, 19.91268], [1.39096, 5.958844, 0.377242], [2.966614, 3.859017, 1.081941], [1.396705, 1.765507, 1.788137], [2.964246, -0.358669, 2.46243], [1.37036, 4.546615, 3.233212], [2.985461, 2.522899, 3.954103], [1.399599, 0.351011, 4.482059], [1.264757, -1.214906, 15.016381], [1.492115, 3.271372, 13.79214], [9.381217, 1.024251, 13.58471], [1.660974, -1.116214, 12.582246], [9.453221, 3.771873, 11.777439], [1.567512, 1.6418, 11.235474], [9.472351, -0.415904, 10.554519], [1.593451, 4.440074, 9.730616], [9.443288, 2.382413, 9.036581], [1.575925, 0.260018, 8.498846], [0.098023, 5.142657, 7.711789], [1.50172, 2.996328, 6.662532], [9.372645, 0.746835, 6.482973], [2.918132, 5.205071, 5.272112], [6.118901, 3.592789, 15.811167], [4.56123, 1.439787, 16.31815], [6.088942, -0.59889, 17.078343], [4.536437, 4.3113, 17.82448], [6.12154, 2.182564, 18.496232], [4.547101, 0.090487, 19.193686], [6.116522, -2.010888, 19.911444], [4.540899, 5.960131, 0.37201], [6.12319, 3.860378, 1.086372], [4.547043, 1.767338, 1.787752], [6.116702, -0.350123, 2.45196], [4.520586, 4.548445, 3.199914], [6.141355, 2.531052, 3.96932], [4.557769, 0.360036, 4.478071], [4.413334, -1.215332, 15.012606], [4.645265, 3.271601, 13.790143], [3.079963, 1.025008, 13.588138], [4.816302, -1.116069, 12.576994], [3.155566, 3.772662, 11.778471], [4.720174, 1.642187, 11.230174], [3.171063, -0.414503, 10.557166], [4.747541, 4.440051, 9.716461], [3.143172, 2.38397, 9.038528], [4.724271, 0.250098, 8.497636], [3.20454, 5.146955, 7.717114], [4.664866, 3.004856, 6.661948], [3.069595, 0.753425, 6.48268], [6.02752, 5.201481, 5.198568], [9.269858, 3.592549, 15.810974], [7.712374, 1.439746, 16.317943], [9.239748, -0.599574, 17.080151], [7.687321, 4.311489, 17.824373], [9.272856, 2.182586, 18.494779], [7.699359, 0.09078, 19.193467], [9.267628, -2.013484, 19.912606], [7.694279, 5.960931, 0.371119], [9.280984, 3.85899, 1.081313], [7.699756, 1.768992, 1.786999], [9.269256, -0.358518, 2.462817], [7.674292, 4.551707, 3.197468], [9.298692, 2.524696, 3.955852], [7.695379, 0.368158, 4.477489], [7.56791, -1.215666, 15.012713], [7.793823, 3.27257, 13.789684], [6.230819, 1.023062, 13.578035], [7.960746, -1.116104, 12.576235], [6.304985, 3.770484, 11.77369], [7.868751, 1.641535, 11.228469], [6.322038, -0.420443, 10.542654], [7.894208, 4.438834, 9.714426], [6.293504, 2.387028, 9.025722], [7.877388, 0.246556, 8.493895], [6.374005, 5.14145, 7.650098], [7.792443, 2.992906, 6.659277], [6.213597, 0.718795, 6.482272], [9.100338, 5.198477, 5.27779]]}, "relaxed_by_dft_angstrom": {"symbols": ["Mo", "Mo", "Mo", "Mo", "Mo", "Mo", "Mo", "Mo", "Mo", "Mo", "Mo", "Mo", "Mo", "Mo", "Mo", "Mo", "Mo", "Mo", "Mo", "Mo", "Mo", "Mo", "Mo", "Mo", "Mo", "Mo", "Mo", "Mo", "Mo", "Mo", "Mo", "Mo", "Mo", "Mo", "Mo", "Mo", "Mo", "Mo", "Mo", "Mo", "Mo", "Mo", "Mo", "Mo", "Mo", "Mo", "Mo", "Mo", "Mo", "Mo", "Mo", "Mo", "Mo", "Mo", "Mo", "Re", "Mo", "Mo", "Mo", "Mo", "Mo", "Mo", "Mo", "Mo", "Mo", "Mo", "Mo", "Mo", "Mo", "Mo", "Mo", "Mo", "Mo", "Mo", "Mo", "Mo", "Mo", "Mo", "Mo", "Mo", "Mo", "Mo", "Mo", "Mo"], "cell": [[9.4533, 0.0, 0.0], [0.0, 7.046074, 0.0], [0.0, -3.053299, 20.233088]], "positions": [[2.954141, 3.58337, 15.818527], [1.390598, 1.427569, 16.321297], [2.901362, -0.610612, 17.07953], [1.352691, 4.298941, 17.831539], [2.934398, 2.166456, 18.498345], [1.359935, 0.075243, 19.198096], [2.926067, -2.031653, 19.913334], [1.351211, 5.938512, 0.379024], [2.925535, 3.837627, 1.0858], [1.353504, 1.743845, 1.785448], [2.923952, -0.38115, 2.467047], [1.328487, 4.520963, 3.225632], [2.942911, 2.487057, 3.948402], [1.366025, 0.32693, 4.486787], [1.213576, -1.224709, 15.004007], [1.520005, 3.270814, 13.793929], [9.405269, 1.033372, 13.572731], [1.722839, -1.096086, 12.576634], [9.508136, 3.80178, 11.778107], [1.626685, 1.671209, 11.230121], [9.536398, -0.388729, 10.549468], [1.667179, 4.469048, 9.711981], [9.504344, 2.41705, 9.032024], [1.631343, 0.287791, 8.498106], [0.171714, 5.172007, 7.692523], [1.532092, 3.020952, 6.614566], [9.374918, 0.775657, 6.490483], [2.814749, 5.185923, 5.265356], [6.104815, 3.582143, 15.818499], [4.541503, 1.427677, 16.317371], [6.05153, -0.610672, 17.078988], [4.504347, 4.297939, 17.831046], [6.084867, 2.165923, 18.50047], [4.50974, 0.07207, 19.198052], [6.076239, -2.029494, 19.91441], [4.500996, 5.937866, 0.380067], [6.08054, 3.838866, 1.09353], [4.505062, 1.736976, 1.796444], [6.074004, -0.374815, 2.460658], [4.475667, 4.509924, 3.225116], [6.0966, 2.48528, 3.963853], [4.529369, 0.300642, 4.503929], [4.367608, -1.224424, 15.006789], [4.670752, 3.273551, 13.794196], [3.102427, 1.033548, 13.580352], [4.873134, -1.09451, 12.576189], [3.206277, 3.801864, 11.777873], [4.779208, 1.673363, 11.233454], [3.232428, -0.385378, 10.554963], [4.819559, 4.469678, 9.706547], [3.200451, 2.426655, 9.032029], [4.777672, 0.294081, 8.511459], [3.322281, 5.192878, 7.693077], [4.69729, 3.035508, 6.607473], [3.072343, 0.803925, 6.48564], [6.019089, 5.187041, 5.196758], [9.256328, 3.582312, 15.818575], [7.692473, 1.427479, 16.317558], [9.203419, -0.610693, 17.0787], [7.654177, 4.298148, 17.829981], [9.237855, 2.165785, 18.496436], [7.662094, 0.074246, 19.193569], [9.226874, -2.030386, 19.912013], [7.653259, 5.939574, 0.376787], [9.236449, 3.840443, 1.085354], [7.656066, 1.746756, 1.788084], [9.225528, -0.375193, 2.466746], [7.62965, 4.52434, 3.210788], [9.252608, 2.495852, 3.954915], [7.666403, 0.334886, 4.487432], [7.519573, -1.226106, 15.006323], [7.82381, 3.269345, 13.793148], [6.254088, 1.033863, 13.580792], [8.023636, -1.095012, 12.577286], [6.356834, 3.800636, 11.778546], [7.92927, 1.667847, 11.230524], [6.386472, -0.390688, 10.551349], [7.966219, 4.464875, 9.713964], [6.352084, 2.420507, 9.029332], [7.927843, 0.27395, 8.500845], [6.468375, 5.182075, 7.662004], [7.823528, 3.007835, 6.65356], [6.206401, 0.757332, 6.497265], [9.073977, 5.187142, 5.277805]]}}], "run_times": ["r²SCAN equation of state in the DFT code (1 atoms): 13 s on 16 vCPUs (Intel Xeon).", "vibrations with the learned potential PET-OMat (128 atoms): 84 s on 16 vCPUs (AMD EPYC).", "search for sites, and vibrations, with the learned potential PET-OMat, 4 runs (84 to 128 atoms): 85 to 255 s each on 16 vCPUs (AMD EPYC, Intel Xeon).", "r²SCAN relaxation, 10 runs (84 to 128 atoms): 46 to 1,195 s each on 16 vCPUs (AMD EPYC, Intel Xeon).", "search for the boundary's structure with the learned potential PET-OMat, 3 runs (84 to 108 atoms): 34 to 50 s each on 16 vCPUs (AMD EPYC).", "r²SCAN relaxation, 4 runs (96 atoms): 144 to 513 s each on 60 vCPUs (AMD EPYC, Intel Xeon)."]}